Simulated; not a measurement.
{"material": "Co in Al at 850 K", "family": "solutes at the grain boundaries of a chip's metals", "design": {"metal": "Al", "solute": "Co", "kelvin": 850}, "subject": "A solute's segregation to high-angle grain boundaries of a metal", "method": "The DFT code: r²SCAN with PAW at 420 eV and Gaussian smearing of 0.2 eV, extrapolated to none, with spin where the host is Ni, and a starting spin on solutes that may keep one. One solute lies in a cube of 108 atoms, or at one of three high-angle boundaries in a periodic bicrystal of 88 to 100. The learned potential PET-OMat (or PET-MAD, for O and F in Ni) picks up to four sites at each, and DFT relaxes them. The boundaries' widths, the harmonic vibrations and the thermal expansion come from such a potential. White and Coghlan's isotherm combines the sites. Each energy is corrected, from DFT's stress, for the strain that the cell would release if the grain could swell or the boundary widen. The boundary's stiffness is the potential's.", "check_against_measurements": {"summary": "Fourteen pairs, eleven in Cu or Ni and one each in Al, Pt and Nb, were compared with tracer diffusion, Auger spectra, microanalysis and boundary energies (among them Divinski and co-workers' on Ag, Bi, Ge and Ni in Cu), whose methods can differ by 0.3 eV, and by 0.9 for Fe in Cu. The change between two solutes, which was tested only in Cu and Ni, was 0.28 eV off, against 0.46 for predicting no change (in Cu alone, 0.27 against 0.34), with 17 of 18 large changes in the right direction, and our values were on average 0.2 eV too strong, and up to 0.5, or 0.7 for Co in Nb, a metal that isn't offered because one of our boundaries in it is unsound. The measured values were about 0.6 of ours, so the error grows with the strength, and none stronger than −1.1 eV was checked outside Fe. In Fe, which isn't offered, ten pairs did worse than predicting no change (0.55 against 0.35). Six more pairs, whose measurements are probably only bounds, came out 0.2 to 0.7 eV stronger than those, and nothing checks a solute in Ag, the deepest site or the added volume. The clean boundaries' energies, which the reports print, failed a check against hot metals (0.92 J/m² in Cu, against 0.63).", "properties": {"free energy of segregation to the boundaries": {"bar": "missed, with an error in a change of 0.28 eV on the fourteen pairs that we picked after seeing the measurements and before calculating, which is just at the bar and beats the 0.46 of predicting no change, and of 0.47 eV, with 12 of 18 large changes in the right direction, under the rules as first written, where predicting no change gives 0.39", "least_change_taken_as_resolved": "0.55 eV"}}, "failed": {"a clean boundary's energy": "an error in a change of 0.60 in the logarithm, against a bar of 0.30 and 0.50 for predicting no change"}}, "limits": "Three ordered boundaries stand for a polycrystal's. The sites fill independently, so solutes neither attract nor repel one another, beyond their own images 7 to 10 Å away. Whether the solute would dissolve or precipitate isn't tested. A site is set aside if the boundary rebuilds around it and stays so without the solute. In the small cell one grain can slide about 1 Å towards a solute. Such sites are kept, and their number is rough. A solute with no preference comes out near −0.05 eV, since the sites that are counted can make several monolayers. A solute with spin starts from one state in each cell, and no lower one is sought. In test cells of non-magnetic metals, of which only Cu's had a grain boundary, other starts lowered none by more than 0.13 eV, except Co in Au (0.7 eV).", "values": [{"property": "volume that one dissolved atom adds", "value": -10.993, "unit": "Å³"}, {"property": "free energy of segregation to the boundaries", "value": -0.691, "unit": "eV"}, {"property": "segregation energy at the deepest site that was calculated", "value": -1.094, "unit": "eV"}], "free_energy_of_segregation_eV_by_kelvin": {"400": -0.705, "500": -0.701, "600": -0.698, "700": -0.696, "800": -0.693, "900": -0.689}, "report": "Al is fcc here, with a = 3.993 Å and a bulk modulus of 92 GPa.\nIn the grain, Co (in place of one Al, 12 neighbours at 2.73 Å and the next at 4.01, +0.3 µB) changes the volume by -10.99 Å³, or -69% of one Al atom's. The learned potential PET-OMat relaxed that cell, and r²SCAN's forces on it were too small to ask for a further step.\nThe energy to move one Co from the grain to each site, without vibrations, so that a negative one attracts it. The learned potential PET-OMat picked and first relaxed these sites, and r²SCAN in the DFT code relaxed them further wherever its forces asked for that. A site's number names a place in that clean boundary, and is the same for every solute in this metal. Its count can take in other sites that are nearly alike.\n  Σ5(210) tilt, clean 0.66 J/m² at 0 K:\n    -1.09 eV, counted as 5.6 sites/nm² (interstitial, 9 neighbours at 2.38–2.62 Å and the next at 3.35)\n    -0.78 eV, counted as 5.6 sites/nm² (in place of one Al, 0.6 Å from site 1, with like sites only 2.54 Å apart, 9 neighbours at 2.41–2.55 Å and the next at 3.60)\n    -0.76 eV, counted as 5.6 sites/nm² (in place of one Al, 0.5 Å from site 1, with like sites only 2.54 Å apart, 9 neighbours at 2.42–2.55 Å and the next at 3.60)\n  Σ9(221) tilt, clean 0.61 J/m² at 0 K:\n    -0.54 eV, counted as 4.2 sites/nm² (interstitial, with like sites only 2.81 Å apart, 8 neighbours at 2.31–2.52 Å and the next at 3.57)\n    -0.44 eV, counted as 3.5 sites/nm² (interstitial, with like sites only 2.82 Å apart, 9 neighbours at 2.34–2.73 Å and the next at 3.73)\n    -0.42 eV, counted as 3.5 sites/nm² (interstitial, with like sites only 2.82 Å apart, 9 neighbours at 2.34–2.76 Å and the next at 3.60)\n    -0.38 eV, counted as 8.4 sites/nm² (in place of one Al, with the grains slid, 10 neighbours at 2.43–2.75 Å and the next at 3.90)\n  Σ5(100) twist, clean 0.49 J/m² at 0 K:\n    -0.63 eV, counted as 20.1 sites/nm² (in place of one Al, 0.6 Å from site 1, with like sites only 2.62 Å apart, 9 neighbours at 2.42–2.55 Å and the next at 3.49)\n    -0.58 eV, counted as 10.0 sites/nm² (interstitial, with like sites only 2.70 Å apart, 9 neighbours at 2.30–2.80 Å and the next at 3.35)\nTo the three boundaries together, at 850 K and a quarter of a monolayer, the free energy of segregation is -0.69 eV. It would be -0.75 without the vibrations and thermal expansion, which are the learned potential's, on the structures that it relaxed.", "cells": [{"cell": "clean grain", "dft_version": "0.2.0", "k_mesh": [8, 8, 8], "energy_eV": -58364.29508489518, "stress_GPa": [[-0.036, 0.0, -0.0], [0.0, -0.036, 0.0], [-0.0, 0.0, -0.036]], "total_site_moment_bohr_magnetons": 0.0, "start_made_by": "the ideal lattice", "start_angstrom": {"symbols": ["Al", "Al", "Al", "Al", "Al", "Al", "Al", "Al", "Al", "Al", "Al", "Al", "Al", "Al", "Al", "Al", "Al", "Al", "Al", "Al", "Al", "Al", "Al", "Al", "Al", "Al", "Al", "Al", "Al", "Al", "Al", "Al", "Al", "Al", "Al", "Al", "Al", "Al", "Al", "Al", "Al", "Al", "Al", "Al", "Al", "Al", "Al", "Al", "Al", "Al", "Al", "Al", "Al", "Al", "Al", "Al", "Al", "Al", "Al", "Al", "Al", "Al", "Al", "Al", "Al", "Al", "Al", "Al", "Al", "Al", "Al", "Al", "Al", "Al", "Al", "Al", "Al", "Al", "Al", "Al", "Al", "Al", "Al", "Al", "Al", "Al", "Al", "Al", "Al", "Al", "Al", "Al", "Al", "Al", "Al", "Al", "Al", "Al", "Al", "Al", "Al", "Al", "Al", "Al", "Al", "Al", "Al", "Al"], "cell": [[11.9796, 0.0, 0.0], [0.0, 11.9796, 0.0], [0.0, 0.0, 11.9796]], "positions": [[0.0, 0.0, 0.0], [0.0, 1.9966, 1.9966], [1.9966, 0.0, 1.9966], [1.9966, 1.9966, 0.0], [0.0, 0.0, 3.9932], [0.0, 1.9966, 5.9898], [1.9966, 0.0, 5.9898], [1.9966, 1.9966, 3.9932], [0.0, 0.0, 7.9864], [0.0, 1.9966, 9.983], [1.9966, 0.0, 9.983], [1.9966, 1.9966, 7.9864], [0.0, 3.9932, 0.0], [0.0, 5.9898, 1.9966], [1.9966, 3.9932, 1.9966], [1.9966, 5.9898, 0.0], [0.0, 3.9932, 3.9932], [0.0, 5.9898, 5.9898], [1.9966, 3.9932, 5.9898], [1.9966, 5.9898, 3.9932], [0.0, 3.9932, 7.9864], [0.0, 5.9898, 9.983], [1.9966, 3.9932, 9.983], [1.9966, 5.9898, 7.9864], [0.0, 7.9864, 0.0], [0.0, 9.983, 1.9966], [1.9966, 7.9864, 1.9966], [1.9966, 9.983, 0.0], [0.0, 7.9864, 3.9932], [0.0, 9.983, 5.9898], [1.9966, 7.9864, 5.9898], [1.9966, 9.983, 3.9932], [0.0, 7.9864, 7.9864], [0.0, 9.983, 9.983], [1.9966, 7.9864, 9.983], [1.9966, 9.983, 7.9864], [3.9932, 0.0, 0.0], [3.9932, 1.9966, 1.9966], [5.9898, 0.0, 1.9966], [5.9898, 1.9966, 0.0], [3.9932, 0.0, 3.9932], [3.9932, 1.9966, 5.9898], [5.9898, 0.0, 5.9898], [5.9898, 1.9966, 3.9932], [3.9932, 0.0, 7.9864], [3.9932, 1.9966, 9.983], [5.9898, 0.0, 9.983], [5.9898, 1.9966, 7.9864], [3.9932, 3.9932, 0.0], [3.9932, 5.9898, 1.9966], [5.9898, 3.9932, 1.9966], [5.9898, 5.9898, 0.0], [3.9932, 3.9932, 3.9932], [3.9932, 5.9898, 5.9898], [5.9898, 3.9932, 5.9898], [5.9898, 5.9898, 3.9932], [3.9932, 3.9932, 7.9864], [3.9932, 5.9898, 9.983], [5.9898, 3.9932, 9.983], [5.9898, 5.9898, 7.9864], [3.9932, 7.9864, 0.0], [3.9932, 9.983, 1.9966], [5.9898, 7.9864, 1.9966], [5.9898, 9.983, 0.0], [3.9932, 7.9864, 3.9932], [3.9932, 9.983, 5.9898], [5.9898, 7.9864, 5.9898], [5.9898, 9.983, 3.9932], [3.9932, 7.9864, 7.9864], [3.9932, 9.983, 9.983], [5.9898, 7.9864, 9.983], [5.9898, 9.983, 7.9864], [7.9864, 0.0, 0.0], [7.9864, 1.9966, 1.9966], [9.983, 0.0, 1.9966], [9.983, 1.9966, 0.0], [7.9864, 0.0, 3.9932], [7.9864, 1.9966, 5.9898], [9.983, 0.0, 5.9898], [9.983, 1.9966, 3.9932], [7.9864, 0.0, 7.9864], [7.9864, 1.9966, 9.983], [9.983, 0.0, 9.983], [9.983, 1.9966, 7.9864], [7.9864, 3.9932, 0.0], [7.9864, 5.9898, 1.9966], [9.983, 3.9932, 1.9966], [9.983, 5.9898, 0.0], [7.9864, 3.9932, 3.9932], [7.9864, 5.9898, 5.9898], [9.983, 3.9932, 5.9898], [9.983, 5.9898, 3.9932], [7.9864, 3.9932, 7.9864], [7.9864, 5.9898, 9.983], [9.983, 3.9932, 9.983], [9.983, 5.9898, 7.9864], [7.9864, 7.9864, 0.0], [7.9864, 9.983, 1.9966], [9.983, 7.9864, 1.9966], [9.983, 9.983, 0.0], [7.9864, 7.9864, 3.9932], [7.9864, 9.983, 5.9898], [9.983, 7.9864, 5.9898], [9.983, 9.983, 3.9932], [7.9864, 7.9864, 7.9864], [7.9864, 9.983, 9.983], [9.983, 7.9864, 9.983], [9.983, 9.983, 7.9864]]}, "relaxed_by_dft_angstrom": {"symbols": ["Al", "Al", "Al", "Al", "Al", "Al", "Al", "Al", "Al", "Al", "Al", "Al", "Al", "Al", "Al", "Al", "Al", "Al", "Al", "Al", "Al", "Al", "Al", "Al", "Al", "Al", "Al", "Al", "Al", "Al", "Al", "Al", "Al", "Al", "Al", "Al", "Al", "Al", "Al", "Al", "Al", "Al", "Al", "Al", "Al", "Al", "Al", "Al", "Al", "Al", "Al", "Al", "Al", "Al", "Al", "Al", "Al", "Al", "Al", "Al", "Al", "Al", "Al", "Al", "Al", "Al", "Al", "Al", "Al", "Al", "Al", "Al", "Al", "Al", "Al", "Al", "Al", "Al", "Al", "Al", "Al", "Al", "Al", "Al", "Al", "Al", "Al", "Al", "Al", "Al", "Al", "Al", "Al", "Al", "Al", "Al", "Al", "Al", "Al", "Al", "Al", "Al", "Al", "Al", "Al", "Al", "Al", "Al"], "cell": [[11.9796, 0.0, 0.0], [0.0, 11.9796, 0.0], [0.0, 0.0, 11.9796]], "positions": [[0.0, 0.0, -0.0], [0.0, 1.9966, 1.9966], [1.9966, 0.0, 1.9966], [1.9966, 1.9966, -0.0], [0.0, 0.0, 3.9932], [0.0, 1.9966, 5.9898], [1.9966, 0.0, 5.9898], [1.9966, 1.9966, 3.9932], [0.0, 0.0, 7.9864], [0.0, 1.9966, 9.983], [1.9966, 0.0, 9.983], [1.9966, 1.9966, 7.9864], [0.0, 3.9932, -0.0], [0.0, 5.9898, 1.9966], [1.9966, 3.9932, 1.9966], [1.9966, 5.9898, -0.0], [0.0, 3.9932, 3.9932], [0.0, 5.9898, 5.9898], [1.9966, 3.9932, 5.9898], [1.9966, 5.9898, 3.9932], [0.0, 3.9932, 7.9864], [0.0, 5.9898, 9.983], [1.9966, 3.9932, 9.983], [1.9966, 5.9898, 7.9864], [0.0, 7.9864, -0.0], [0.0, 9.983, 1.9966], [1.9966, 7.9864, 1.9966], [1.9966, 9.983, -0.0], [0.0, 7.9864, 3.9932], [0.0, 9.983, 5.9898], [1.9966, 7.9864, 5.9898], [1.9966, 9.983, 3.9932], [0.0, 7.9864, 7.9864], [0.0, 9.983, 9.983], [1.9966, 7.9864, 9.983], [1.9966, 9.983, 7.9864], [3.9932, 0.0, -0.0], [3.9932, 1.9966, 1.9966], [5.9898, 0.0, 1.9966], [5.9898, 1.9966, -0.0], [3.9932, 0.0, 3.9932], [3.9932, 1.9966, 5.9898], [5.9898, 0.0, 5.9898], [5.9898, 1.9966, 3.9932], [3.9932, 0.0, 7.9864], [3.9932, 1.9966, 9.983], [5.9898, 0.0, 9.983], [5.9898, 1.9966, 7.9864], [3.9932, 3.9932, -0.0], [3.9932, 5.9898, 1.9966], [5.9898, 3.9932, 1.9966], [5.9898, 5.9898, -0.0], [3.9932, 3.9932, 3.9932], [3.9932, 5.9898, 5.9898], [5.9898, 3.9932, 5.9898], [5.9898, 5.9898, 3.9932], [3.9932, 3.9932, 7.9864], [3.9932, 5.9898, 9.983], [5.9898, 3.9932, 9.983], [5.9898, 5.9898, 7.9864], [3.9932, 7.9864, -0.0], [3.9932, 9.983, 1.9966], [5.9898, 7.9864, 1.9966], [5.9898, 9.983, -0.0], [3.9932, 7.9864, 3.9932], [3.9932, 9.983, 5.9898], [5.9898, 7.9864, 5.9898], [5.9898, 9.983, 3.9932], [3.9932, 7.9864, 7.9864], [3.9932, 9.983, 9.983], [5.9898, 7.9864, 9.983], [5.9898, 9.983, 7.9864], [7.9864, 0.0, -0.0], [7.9864, 1.9966, 1.9966], [9.983, 0.0, 1.9966], [9.983, 1.9966, -0.0], [7.9864, 0.0, 3.9932], [7.9864, 1.9966, 5.9898], [9.983, 0.0, 5.9898], [9.983, 1.9966, 3.9932], [7.9864, 0.0, 7.9864], [7.9864, 1.9966, 9.983], [9.983, 0.0, 9.983], [9.983, 1.9966, 7.9864], [7.9864, 3.9932, -0.0], [7.9864, 5.9898, 1.9966], [9.983, 3.9932, 1.9966], [9.983, 5.9898, -0.0], [7.9864, 3.9932, 3.9932], [7.9864, 5.9898, 5.9898], [9.983, 3.9932, 5.9898], [9.983, 5.9898, 3.9932], [7.9864, 3.9932, 7.9864], [7.9864, 5.9898, 9.983], [9.983, 3.9932, 9.983], [9.983, 5.9898, 7.9864], [7.9864, 7.9864, -0.0], [7.9864, 9.983, 1.9966], [9.983, 7.9864, 1.9966], [9.983, 9.983, -0.0], [7.9864, 7.9864, 3.9932], [7.9864, 9.983, 5.9898], [9.983, 7.9864, 5.9898], [9.983, 9.983, 3.9932], [7.9864, 7.9864, 7.9864], [7.9864, 9.983, 9.983], [9.983, 7.9864, 9.983], [9.983, 9.983, 7.9864]]}}, {"cell": "grain with one Co", "site": "in place of one Al, 12 neighbours at 2.73 Å and the next at 4.01, +0.3 µB", "energy_from_the_grain_eV": 0.0, "dft_version": "0.2.0", "k_mesh": [8, 8, 8], "energy_eV": -62955.89576687389, "stress_GPa": [[0.551, 0.0, -0.0], [0.0, 0.551, -0.0], [-0.0, -0.0, 0.551]], "total_site_moment_bohr_magnetons": 0.24, "start_made_by": "relaxation in the learned potential PET-OMat", "start_angstrom": {"symbols": ["Co", "Al", "Al", "Al", "Al", "Al", "Al", "Al", "Al", "Al", "Al", "Al", "Al", "Al", "Al", "Al", "Al", "Al", "Al", "Al", "Al", "Al", "Al", "Al", "Al", "Al", "Al", "Al", "Al", "Al", "Al", "Al", "Al", "Al", "Al", "Al", "Al", "Al", "Al", "Al", "Al", "Al", "Al", "Al", "Al", "Al", "Al", "Al", "Al", "Al", "Al", "Al", "Al", "Al", "Al", "Al", "Al", "Al", "Al", "Al", "Al", "Al", "Al", "Al", "Al", "Al", "Al", "Al", "Al", "Al", "Al", "Al", "Al", "Al", "Al", "Al", "Al", "Al", "Al", "Al", "Al", "Al", "Al", "Al", "Al", "Al", "Al", "Al", "Al", "Al", "Al", "Al", "Al", "Al", "Al", "Al", "Al", "Al", "Al", "Al", "Al", "Al", "Al", "Al", "Al", "Al", "Al", "Al"], "cell": [[11.9796, 0.0, 0.0], [0.0, 11.9796, 0.0], [0.0, 0.0, 11.9796]], "positions": [[0.001141, 0.002503, 0.005775], [0.001141, 1.933464, 1.936736], [1.932103, 0.002503, 1.936736], [1.932103, 1.933464, 0.005775], [0.001141, 0.002503, 4.019448], [0.001141, 2.006475, 5.995575], [2.005113, 0.002503, 5.995575], [1.981339, 1.982701, 3.974913], [0.001141, 0.002503, 7.971702], [0.001141, 1.933464, 10.054414], [1.932103, 0.002503, 10.054414], [1.981339, 1.982701, 8.016236], [0.001141, 4.016176, 0.005775], [0.001141, 5.992303, 2.009746], [1.981339, 3.971642, 1.985973], [2.005113, 5.992303, 0.005775], [0.001141, 3.986817, 3.990089], [0.001141, 5.992303, 5.995575], [2.000221, 3.992343, 5.995575], [2.000221, 5.992303, 3.995614], [0.001141, 3.986817, 8.001061], [0.001141, 5.992303, 9.981403], [1.981339, 3.971642, 10.005177], [2.000221, 5.992303, 7.995535], [0.001141, 7.968431, 0.005775], [0.001141, 10.051142, 1.936736], [1.981339, 8.012965, 1.985973], [1.932103, 10.051142, 0.005775], [0.001141, 7.997789, 3.990089], [0.001141, 9.978132, 5.995575], [2.000221, 7.992264, 5.995575], [1.981339, 10.001905, 3.974913], [0.001141, 7.997789, 8.001061], [0.001141, 10.051142, 10.054414], [1.981339, 8.012965, 10.005177], [1.981339, 10.001905, 8.016236], [4.014814, 0.002503, 0.005775], [3.97028, 1.982701, 1.985973], [5.990941, 0.002503, 2.009746], [5.990941, 2.006475, 0.005775], [3.985455, 0.002503, 3.990089], [3.990981, 2.001583, 5.995575], [5.990941, 0.002503, 5.995575], [5.990941, 2.001583, 3.995614], [3.985455, 0.002503, 8.001061], [3.97028, 1.982701, 10.005177], [5.990941, 0.002503, 9.981403], [5.990941, 2.001583, 7.995535], [3.985455, 3.986817, 0.005775], [3.990981, 5.992303, 2.004855], [5.990941, 3.992343, 2.004855], [5.990941, 5.992303, 0.005775], [3.986355, 3.987716, 3.990988], [3.997702, 5.992303, 5.995575], [5.990941, 3.999064, 5.995575], [5.990941, 5.992303, 4.002336], [3.986355, 3.987716, 8.000162], [3.990981, 5.992303, 9.986295], [5.990941, 3.992343, 9.986295], [5.990941, 5.992303, 7.988814], [3.985455, 7.997789, 0.005775], [3.97028, 10.001905, 1.985973], [5.990941, 7.992264, 2.004855], [5.990941, 9.978132, 0.005775], [3.986355, 7.99689, 3.990988], [3.990981, 9.983023, 5.995575], [5.990941, 7.985542, 5.995575], [5.990941, 9.983023, 3.995614], [3.986355, 7.99689, 8.000162], [3.97028, 10.001905, 10.005177], [5.990941, 7.992264, 9.986295], [5.990941, 9.983023, 7.995535], [7.967069, 0.002503, 0.005775], [8.011603, 1.982701, 1.985973], [10.04978, 0.002503, 1.936736], [10.04978, 1.933464, 0.005775], [7.996427, 0.002503, 3.990089], [7.990902, 2.001583, 5.995575], [9.97677, 0.002503, 5.995575], [10.000543, 1.982701, 3.974913], [7.996427, 0.002503, 8.001061], [8.011603, 1.982701, 10.005177], [10.04978, 0.002503, 10.054414], [10.000543, 1.982701, 8.016236], [7.996427, 3.986817, 0.005775], [7.990902, 5.992303, 2.004855], [10.000543, 3.971642, 1.985973], [9.97677, 5.992303, 0.005775], [7.995528, 3.987716, 3.990988], [7.984181, 5.992303, 5.995575], [9.981662, 3.992343, 5.995575], [9.981662, 5.992303, 3.995614], [7.995528, 3.987716, 8.000162], [7.990902, 5.992303, 9.986295], [10.000543, 3.971642, 10.005177], [9.981662, 5.992303, 7.995535], [7.996427, 7.997789, 0.005775], [8.011603, 10.001905, 1.985973], [10.000543, 8.012965, 1.985973], [10.04978, 10.051142, 0.005775], [7.995528, 7.99689, 3.990988], [7.990902, 9.983023, 5.995575], [9.981662, 7.992264, 5.995575], [10.000543, 10.001905, 3.974913], [7.995528, 7.99689, 8.000162], [8.011603, 10.001905, 10.005177], [10.000543, 8.012965, 10.005177], [10.000543, 10.001905, 8.016236]]}, "relaxed_by_dft_angstrom": {"symbols": ["Co", "Al", "Al", "Al", "Al", "Al", "Al", "Al", "Al", "Al", "Al", "Al", "Al", "Al", "Al", "Al", "Al", "Al", "Al", "Al", "Al", "Al", "Al", "Al", "Al", "Al", "Al", "Al", "Al", "Al", "Al", "Al", "Al", "Al", "Al", "Al", "Al", "Al", "Al", "Al", "Al", "Al", "Al", "Al", "Al", "Al", "Al", "Al", "Al", "Al", "Al", "Al", "Al", "Al", "Al", "Al", "Al", "Al", "Al", "Al", "Al", "Al", "Al", "Al", "Al", "Al", "Al", "Al", "Al", "Al", "Al", "Al", "Al", "Al", "Al", "Al", "Al", "Al", "Al", "Al", "Al", "Al", "Al", "Al", "Al", "Al", "Al", "Al", "Al", "Al", "Al", "Al", "Al", "Al", "Al", "Al", "Al", "Al", "Al", "Al", "Al", "Al", "Al", "Al", "Al", "Al", "Al", "Al"], "cell": [[11.9796, 0.0, 0.0], [0.0, 11.9796, 0.0], [0.0, 0.0, 11.9796]], "positions": [[0.001141, 0.002503, 0.005775], [0.001141, 1.933464, 1.936736], [1.932102, 0.002503, 1.936736], [1.932102, 1.933464, 0.005775], [0.001141, 0.002503, 4.019448], [0.001141, 2.006475, 5.995575], [2.005113, 0.002503, 5.995575], [1.981339, 1.982701, 3.974913], [0.001141, 0.002503, 7.971702], [0.001141, 1.933464, 10.054414], [1.932102, 0.002503, 10.054414], [1.981339, 1.982701, 8.016236], [0.001141, 4.016176, 0.005775], [0.001141, 5.992303, 2.009746], [1.981339, 3.971642, 1.985973], [2.005113, 5.992303, 0.005775], [0.001141, 3.986817, 3.990089], [0.001141, 5.992303, 5.995575], [2.000221, 3.992343, 5.995575], [2.000221, 5.992303, 3.995614], [0.001141, 3.986817, 8.001061], [0.001141, 5.992303, 9.981403], [1.981339, 3.971642, 10.005177], [2.000221, 5.992303, 7.995535], [0.001141, 7.96843, 0.005775], [0.001141, 10.051142, 1.936736], [1.981339, 8.012965, 1.985973], [1.932102, 10.051142, 0.005775], [0.001141, 7.997789, 3.990089], [0.001141, 9.978132, 5.995575], [2.000221, 7.992264, 5.995575], [1.981339, 10.001905, 3.974913], [0.001141, 7.997789, 8.001061], [0.001141, 10.051142, 10.054414], [1.981339, 8.012965, 10.005177], [1.981339, 10.001905, 8.016236], [4.014814, 0.002503, 0.005775], [3.97028, 1.982701, 1.985973], [5.990941, 0.002503, 2.009746], [5.990941, 2.006475, 0.005775], [3.985455, 0.002503, 3.990089], [3.990981, 2.001583, 5.995575], [5.990941, 0.002503, 5.995575], [5.990941, 2.001583, 3.995614], [3.985455, 0.002503, 8.001061], [3.97028, 1.982701, 10.005177], [5.990941, 0.002503, 9.981403], [5.990941, 2.001583, 7.995535], [3.985455, 3.986817, 0.005775], [3.990981, 5.992303, 2.004855], [5.990941, 3.992343, 2.004855], [5.990941, 5.992303, 0.005775], [3.986354, 3.987716, 3.990988], [3.997702, 5.992303, 5.995575], [5.990941, 3.999064, 5.995575], [5.990941, 5.992303, 4.002336], [3.986354, 3.987716, 8.000162], [3.990981, 5.992303, 9.986295], [5.990941, 3.992343, 9.986295], [5.990941, 5.992303, 7.988814], [3.985455, 7.997789, 0.005775], [3.97028, 10.001905, 1.985973], [5.990941, 7.992264, 2.004855], [5.990941, 9.978132, 0.005775], [3.986354, 7.99689, 3.990988], [3.990981, 9.983023, 5.995575], [5.990941, 7.985542, 5.995575], [5.990941, 9.983023, 3.995614], [3.986354, 7.99689, 8.000162], [3.97028, 10.001905, 10.005177], [5.990941, 7.992264, 9.986295], [5.990941, 9.983023, 7.995535], [7.967069, 0.002503, 0.005775], [8.011603, 1.982701, 1.985973], [10.04978, 0.002503, 1.936736], [10.04978, 1.933464, 0.005775], [7.996427, 0.002503, 3.990089], [7.990902, 2.001583, 5.995575], [9.97677, 0.002503, 5.995575], [10.000543, 1.982701, 3.974913], [7.996427, 0.002503, 8.001061], [8.011603, 1.982701, 10.005177], [10.04978, 0.002503, 10.054414], [10.000543, 1.982701, 8.016236], [7.996427, 3.986817, 0.005775], [7.990902, 5.992303, 2.004855], [10.000543, 3.971642, 1.985973], [9.97677, 5.992303, 0.005775], [7.995528, 3.987716, 3.990988], [7.98418, 5.992303, 5.995575], [9.981661, 3.992343, 5.995575], [9.981661, 5.992303, 3.995614], [7.995528, 3.987716, 8.000162], [7.990902, 5.992303, 9.986295], [10.000543, 3.971642, 10.005177], [9.981661, 5.992303, 7.995535], [7.996427, 7.997789, 0.005775], [8.011603, 10.001905, 1.985973], [10.000543, 8.012965, 1.985973], [10.04978, 10.051142, 0.005775], [7.995528, 7.99689, 3.990988], [7.990902, 9.983023, 5.995575], [9.981661, 7.992264, 5.995575], [10.000543, 10.001905, 3.974913], [7.995528, 7.99689, 8.000162], [8.011603, 10.001905, 10.005177], [10.000543, 8.012965, 10.005177], [10.000543, 10.001905, 8.016236]]}}, {"cell": "clean Σ5(210) tilt boundary", "dft_version": "0.2.0", "k_mesh": [6, 6, 3], "energy_eV": -47550.19484533505, "stress_GPa": [[1.1474, -0.0081, -0.0305], [-0.0081, 1.0438, -0.0202], [-0.0305, -0.0202, -0.1638]], "total_site_moment_bohr_magnetons": 0.0, "start_made_by": "relaxation in the learned potential PET-OMat", "start_angstrom": {"symbols": ["Al", "Al", "Al", "Al", "Al", "Al", "Al", "Al", "Al", "Al", "Al", "Al", "Al", "Al", "Al", "Al", "Al", "Al", "Al", "Al", "Al", "Al", "Al", "Al", "Al", "Al", "Al", "Al", "Al", "Al", "Al", "Al", "Al", "Al", "Al", "Al", "Al", "Al", "Al", "Al", "Al", "Al", "Al", "Al", "Al", "Al", "Al", "Al", "Al", "Al", "Al", "Al", "Al", "Al", "Al", "Al", "Al", "Al", "Al", "Al", "Al", "Al", "Al", "Al", "Al", "Al", "Al", "Al", "Al", "Al", "Al", "Al", "Al", "Al", "Al", "Al", "Al", "Al", "Al", "Al", "Al", "Al", "Al", "Al", "Al", "Al", "Al", "Al"], "cell": [[7.9864, 0.0, 0.0], [0.0, 8.929067, 0.0], [1.963323, -0.967316, 20.647925]], "positions": [[3.969121, 7.983656, 16.327994], [3.970422, 5.319845, 17.03033], [1.972177, 7.093885, 17.963649], [1.97211, 4.444408, 18.904418], [3.968736, 6.201106, 19.753597], [9.958331, -0.945847, 20.659217], [2.005004, 1.803582, 0.916911], [4.00163, 3.560279, 1.76609], [4.001562, 0.910802, 2.706859], [2.003317, 2.684842, 3.640178], [2.004619, 0.021032, 4.342514], [1.979569, 6.159783, 15.052795], [3.98274, 8.010216, 13.777139], [1.985715, 0.882248, 13.066823], [1.986866, 7.1207, 12.142896], [3.984285, 0.014464, 11.191094], [7.97837, 6.23461, 10.335254], [1.989455, 7.990224, 9.479414], [3.986874, 0.883988, 8.527612], [3.988024, 7.122439, 7.603685], [1.990999, -0.005528, 6.893369], [3.99417, 1.844905, 5.617713], [5.965721, 3.519122, 16.327994], [5.967022, 0.855312, 17.03033], [3.968777, 2.629352, 17.963649], [3.96871, -0.020125, 18.904418], [5.965336, 1.736572, 19.753597], [3.968531, 3.518686, 20.659217], [4.001604, 6.268115, 0.916911], [5.99823, 8.024813, 1.76609], [5.998162, 5.375336, 2.706859], [3.999917, 7.149376, 3.640178], [4.001219, 4.485565, 4.342514], [3.976169, 1.695249, 15.052795], [5.97934, 3.545683, 13.777139], [3.982315, 5.346782, 13.066823], [3.983466, 2.656167, 12.142896], [5.980885, 4.478997, 11.191094], [1.98857, 1.770077, 10.335254], [3.986055, 3.52569, 9.479414], [5.983474, 5.348521, 8.527612], [5.984624, 2.657906, 7.603685], [3.987599, 4.459005, 6.893369], [5.99077, 6.309438, 5.617713], [7.962321, 7.983656, 16.327994], [7.963622, 5.319845, 17.03033], [5.965377, 7.093885, 17.963649], [5.96531, 4.444408, 18.904418], [7.961936, 6.201106, 19.753597], [5.965131, -0.945847, 20.659217], [5.998204, 1.803582, 0.916911], [7.99483, 3.560279, 1.76609], [7.994762, 0.910802, 2.706859], [5.996517, 2.684842, 3.640178], [5.997819, 0.021032, 4.342514], [5.972769, 6.159783, 15.052795], [7.97594, 8.010216, 13.777139], [5.978915, 0.882248, 13.066823], [5.980066, 7.1207, 12.142896], [7.977485, 0.014464, 11.191094], [3.98517, 6.23461, 10.335254], [5.982655, 7.990224, 9.479414], [7.980074, 0.883988, 8.527612], [7.981224, 7.122439, 7.603685], [5.984199, -0.005528, 6.893369], [7.98737, 1.844905, 5.617713], [1.972521, 3.519122, 16.327994], [1.973822, 0.855312, 17.03033], [7.961977, 2.629352, 17.963649], [7.96191, -0.020125, 18.904418], [1.972136, 1.736572, 19.753597], [7.961731, 3.518686, 20.659217], [7.994804, 6.268115, 0.916911], [2.00503, 8.024813, 1.76609], [2.004962, 5.375336, 2.706859], [7.993117, 7.149376, 3.640178], [7.994419, 4.485565, 4.342514], [7.969369, 1.695249, 15.052795], [1.98614, 3.545683, 13.777139], [7.975515, 5.346782, 13.066823], [7.976666, 2.656167, 12.142896], [1.987685, 4.478997, 11.191094], [5.98177, 1.770077, 10.335254], [7.979255, 3.52569, 9.479414], [1.990274, 5.348521, 8.527612], [1.991424, 2.657906, 7.603685], [7.980799, 4.459005, 6.893369], [1.99757, 6.309438, 5.617713]]}, "relaxed_by_dft_angstrom": {"symbols": ["Al", "Al", "Al", "Al", "Al", "Al", "Al", "Al", "Al", "Al", "Al", "Al", "Al", "Al", "Al", "Al", "Al", "Al", "Al", "Al", "Al", "Al", "Al", "Al", "Al", "Al", "Al", "Al", "Al", "Al", "Al", "Al", "Al", "Al", "Al", "Al", "Al", "Al", "Al", "Al", "Al", "Al", "Al", "Al", "Al", "Al", "Al", "Al", "Al", "Al", "Al", "Al", "Al", "Al", "Al", "Al", "Al", "Al", "Al", "Al", "Al", "Al", "Al", "Al", "Al", "Al", "Al", "Al", "Al", "Al", "Al", "Al", "Al", "Al", "Al", "Al", "Al", "Al", "Al", "Al", "Al", "Al", "Al", "Al", "Al", "Al", "Al", "Al"], "cell": [[7.9864, 0.0, 0.0], [0.0, 8.929067, 0.0], [1.963323, -0.967316, 20.647925]], "positions": [[3.97259, 7.97898, 16.325213], [3.972203, 5.308927, 17.015453], [1.974022, 7.07277, 17.953382], [1.972997, 4.421212, 18.898987], [3.969067, 6.188509, 19.753048], [9.958331, -0.945848, 20.659217], [2.004673, 1.816178, 0.91746], [4.000743, 3.583476, 1.771521], [3.999718, 0.931918, 2.717126], [2.001537, 2.695761, 3.655055], [2.00115, 0.025707, 4.345295], [1.978063, 6.17674, 15.056726], [3.980667, 8.007582, 13.782592], [1.9841, 0.87279, 13.089037], [1.985766, 7.104908, 12.143829], [3.983712, 0.001213, 11.19996], [7.97837, 6.234611, 10.335254], [1.990027, 8.003474, 9.470548], [3.987973, 0.89978, 8.526679], [3.98964, 7.131898, 7.581471], [1.993072, -0.002894, 6.887916], [3.995676, 1.827947, 5.613782], [5.96919, 3.514447, 16.325213], [5.968803, 0.844393, 17.015453], [3.970622, 2.608236, 17.953382], [3.969597, -0.043322, 18.898987], [5.965667, 1.723976, 19.753048], [3.968531, 3.518686, 20.659217], [4.001273, 6.280712, 0.91746], [5.997343, 8.04801, 1.771521], [5.996318, 5.396451, 2.717126], [3.998137, 7.160294, 3.655055], [3.99775, 4.490241, 4.345295], [3.974663, 1.712207, 15.056726], [5.977267, 3.543048, 13.782592], [3.9807, 5.337323, 13.089037], [3.982366, 2.640374, 12.143829], [5.980312, 4.465747, 11.19996], [1.98857, 1.770077, 10.335254], [3.986627, 3.538941, 9.470548], [5.984573, 5.364313, 8.526679], [5.98624, 2.667364, 7.581471], [3.989672, 4.461639, 6.887916], [5.992276, 6.292481, 5.613782], [7.96579, 7.97898, 16.325213], [7.965403, 5.308927, 17.015453], [5.967222, 7.07277, 17.953382], [5.966197, 4.421212, 18.898987], [7.962267, 6.188509, 19.753048], [5.965131, -0.945848, 20.659217], [5.997873, 1.816178, 0.91746], [7.993943, 3.583476, 1.771521], [7.992918, 0.931918, 2.717126], [5.994737, 2.695761, 3.655055], [5.99435, 0.025707, 4.345295], [5.971263, 6.17674, 15.056726], [7.973867, 8.007582, 13.782592], [5.9773, 0.87279, 13.089037], [5.978966, 7.104908, 12.143829], [7.976912, 0.001213, 11.19996], [3.98517, 6.234611, 10.335254], [5.983227, 8.003474, 9.470548], [7.981173, 0.89978, 8.526679], [7.98284, 7.131898, 7.581471], [5.986272, -0.002894, 6.887916], [7.988876, 1.827947, 5.613782], [1.97599, 3.514447, 16.325213], [1.975603, 0.844393, 17.015453], [7.963822, 2.608236, 17.953382], [7.962797, -0.043322, 18.898987], [1.972467, 1.723976, 19.753048], [7.961731, 3.518686, 20.659217], [7.994473, 6.280712, 0.91746], [2.004143, 8.04801, 1.771521], [2.003118, 5.396451, 2.717126], [7.991337, 7.160294, 3.655055], [7.99095, 4.490241, 4.345295], [7.967863, 1.712207, 15.056726], [1.984067, 3.543048, 13.782592], [7.9739, 5.337323, 13.089037], [7.975566, 2.640374, 12.143829], [1.987112, 4.465747, 11.19996], [5.98177, 1.770077, 10.335254], [7.979827, 3.538941, 9.470548], [1.991373, 5.364313, 8.526679], [1.99304, 2.667364, 7.581471], [7.982872, 4.461639, 6.887916], [1.999076, 6.292481, 5.613782]]}}, {"cell": "Σ5(210) tilt boundary with one Co", "site": "interstitial, 9 neighbours at 2.38–2.62 Å and the next at 3.35", "energy_from_the_grain_eV": -1.094, "dft_version": "0.2.0", "k_mesh": [6, 6, 3], "energy_eV": -52683.31580304837, "stress_GPa": [[1.2143, -0.003, -0.0314], [-0.003, 0.9291, -0.064], [-0.0314, -0.064, -0.4706]], "total_site_moment_bohr_magnetons": 0.0, "start_made_by": "relaxation in the learned potential PET-OMat", "start_angstrom": {"symbols": ["Al", "Al", "Al", "Al", "Al", "Al", "Al", "Al", "Al", "Al", "Al", "Al", "Al", "Al", "Al", "Al", "Al", "Al", "Al", "Al", "Al", "Al", "Al", "Al", "Al", "Al", "Al", "Al", "Al", "Al", "Al", "Al", "Al", "Al", "Al", "Al", "Al", "Al", "Al", "Al", "Al", "Al", "Al", "Al", "Al", "Al", "Al", "Al", "Al", "Al", "Al", "Al", "Al", "Al", "Al", "Al", "Al", "Al", "Al", "Al", "Al", "Al", "Al", "Al", "Al", "Al", "Al", "Al", "Al", "Al", "Al", "Al", "Al", "Al", "Al", "Al", "Al", "Al", "Al", "Al", "Al", "Al", "Al", "Al", "Al", "Al", "Al", "Al", "Co"], "cell": [[7.9864, 0.0, 0.0], [0.0, 8.929067, 0.0], [1.963323, -0.967316, 20.647925]], "positions": [[3.967613, 7.984065, 16.335289], [3.97429, 5.314251, 17.018963], [1.974315, 7.07322, 17.963612], [1.976348, 4.431826, 18.917902], [3.969509, 6.190473, 19.758143], [9.960777, -0.949393, 20.659426], [1.992624, 1.827663, 0.895753], [4.003802, 3.610967, 1.748853], [4.002014, 0.945826, 2.639984], [2.005856, 2.663386, 3.623639], [2.045926, 0.028454, 4.329146], [1.979495, 6.186455, 15.065102], [3.992085, 8.011851, 13.796255], [1.993305, 0.884299, 13.111762], [1.995084, 7.115975, 12.146631], [3.994291, 0.016491, 11.23783], [7.98915, 6.250027, 10.272001], [1.997199, 8.014177, 9.477894], [3.999366, 0.926902, 8.611814], [3.999145, 7.103072, 7.693672], [2.041688, 0.009801, 6.919168], [3.999903, 1.796019, 5.623635], [5.970351, 3.519919, 16.327071], [5.971644, 0.847249, 17.0087], [3.973144, 2.615779, 17.953286], [3.96969, -0.037376, 18.894639], [5.968221, 1.734783, 19.740562], [3.96234, 3.532039, 20.664536], [4.003707, 6.276062, 0.891157], [6.005012, 8.047488, 1.776709], [6.011995, 5.399213, 2.766238], [3.998465, 7.118212, 3.556049], [3.999303, 4.41581, 4.342703], [3.979004, 1.722208, 15.066989], [5.992223, 3.563983, 13.788776], [3.989355, 5.346037, 13.107644], [3.992207, 2.658793, 12.167247], [6.002307, 4.48591, 11.200485], [1.988615, 1.788107, 10.371475], [3.997305, 3.576779, 9.504787], [6.008802, 5.375464, 8.489207], [5.994471, 2.647105, 7.627085], [3.996985, 4.397845, 6.903477], [5.795239, 6.32074, 5.621317], [7.970418, 7.98198, 16.327551], [7.967225, 5.314383, 17.022428], [5.969257, 7.074404, 17.949763], [5.968866, 4.42585, 18.891112], [7.966964, 6.190505, 19.760744], [5.967917, -0.941242, 20.631816], [6.015555, 1.827125, 0.894809], [7.996539, 3.574988, 1.773944], [7.994334, 0.892247, 2.717703], [5.997396, 2.663285, 3.623921], [5.949508, 0.027752, 4.330673], [5.978564, 6.186153, 15.062585], [7.983408, 8.014957, 13.78554], [5.988137, 0.885865, 13.109998], [5.99137, 7.116404, 12.145518], [7.987807, 0.005433, 11.211031], [3.996145, 6.23916, 10.375353], [5.997402, 8.013572, 9.477404], [7.992137, 0.86773, 8.541782], [7.994071, 7.121945, 7.367252], [5.959548, 0.011236, 6.919588], [7.997988, 1.687093, 5.625346], [1.975687, 3.524693, 16.338525], [1.976188, 0.851076, 17.016481], [7.964098, 2.615848, 17.954967], [7.968363, -0.038426, 18.892087], [1.975215, 1.73136, 19.745263], [7.973661, 3.532097, 20.66528], [7.997087, 6.286505, 0.984511], [2.000874, 8.047997, 1.774694], [1.990452, 5.397896, 2.764608], [7.993932, 7.145194, 3.875124], [7.99296, 4.412573, 4.356231], [7.972428, 1.72296, 15.065082], [1.989679, 3.562183, 13.79678], [7.984353, 5.356579, 13.071196], [7.987913, 2.649114, 12.163612], [1.987163, 4.485104, 11.2034], [6.003576, 1.788904, 10.371081], [7.991012, 3.532408, 9.481309], [1.987815, 5.375675, 8.492963], [2.00468, 2.644937, 7.628412], [7.994374, 4.382949, 6.891508], [2.204319, 6.321372, 5.621116], [3.999245, 8.244204, 5.630907]]}, "relaxed_by_dft_angstrom": {"symbols": ["Al", "Al", "Al", "Al", "Al", "Al", "Al", "Al", "Al", "Al", "Al", "Al", "Al", "Al", "Al", "Al", "Al", "Al", "Al", "Al", "Al", "Al", "Al", "Al", "Al", "Al", "Al", "Al", "Al", "Al", "Al", "Al", "Al", "Al", "Al", "Al", "Al", "Al", "Al", "Al", "Al", "Al", "Al", "Al", "Al", "Al", "Al", "Al", "Al", "Al", "Al", "Al", "Al", "Al", "Al", "Al", "Al", "Al", "Al", "Al", "Al", "Al", "Al", "Al", "Al", "Al", "Al", "Al", "Al", "Al", "Al", "Al", "Al", "Al", "Al", "Al", "Al", "Al", "Al", "Al", "Al", "Al", "Al", "Al", "Al", "Al", "Al", "Al", "Co"], "cell": [[7.9864, 0.0, 0.0], [0.0, 8.929067, 0.0], [1.963323, -0.967316, 20.647925]], "positions": [[3.975188, 7.979024, 16.330352], [3.97915, 5.311895, 17.01724], [1.978702, 7.070342, 17.955116], [1.97617, 4.429715, 18.914101], [3.966968, 6.192236, 19.751691], [9.962003, -0.950843, 20.6583], [2.002252, 1.820464, 0.889702], [4.004563, 3.589491, 1.751015], [4.004284, 0.932296, 2.663909], [2.009471, 2.672869, 3.613815], [2.028723, 0.032344, 4.328957], [1.983557, 6.187561, 15.065872], [3.991076, 8.012917, 13.790694], [1.990876, 0.885232, 13.116516], [1.990027, 7.119026, 12.151603], [3.992762, 0.017863, 11.232261], [7.988073, 6.24564, 10.297167], [1.991474, 8.010994, 9.490058], [3.995536, 0.904471, 8.585763], [3.995608, 7.109387, 7.712781], [2.016725, 0.011664, 6.914076], [4.000432, 1.825378, 5.619035], [5.97376, 3.515467, 16.325747], [5.973695, 0.848366, 17.00815], [3.977538, 2.61587, 17.950092], [3.970382, -0.033405, 18.889721], [5.968706, 1.737095, 19.73813], [3.966614, 3.526528, 20.656381], [4.004124, 6.268382, 0.881631], [6.00731, 8.044905, 1.764496], [6.010582, 5.387436, 2.74624], [4.003259, 7.129248, 3.533565], [4.003906, 4.437964, 4.341928], [3.983008, 1.715294, 15.067769], [5.990691, 3.56604, 13.792782], [3.988486, 5.352504, 13.109604], [3.989951, 2.663283, 12.17407], [5.998024, 4.483696, 11.209267], [1.993245, 1.779418, 10.37791], [3.994487, 3.554683, 9.506815], [6.000829, 5.363855, 8.505188], [5.988383, 2.646734, 7.640928], [3.995427, 4.414839, 6.90052], [5.795786, 6.363387, 5.619306], [7.970334, 7.970454, 16.332676], [7.966592, 5.30924, 17.024376], [5.970468, 7.078724, 17.955094], [5.970277, 4.430574, 18.887751], [7.971187, 6.19157, 19.756659], [5.968007, -0.943533, 20.636662], [6.006797, 1.821131, 0.891042], [7.997871, 3.566295, 1.763922], [7.996688, 0.906264, 2.700867], [5.996788, 2.672847, 3.614925], [5.97503, 0.033775, 4.333047], [5.980993, 6.178335, 15.063283], [7.982018, 8.010906, 13.79386], [5.988383, 0.885032, 13.113268], [5.993094, 7.118173, 12.151757], [7.986059, 0.007238, 11.215049], [3.993102, 6.234599, 10.383588], [5.997808, 8.010334, 9.491686], [7.988066, 0.875235, 8.556645], [7.990178, 7.111913, 7.442572], [5.976942, 0.011335, 6.916766], [7.992903, 1.719732, 5.623701], [1.978055, 3.515449, 16.340714], [1.978648, 0.840384, 17.01539], [7.964007, 2.613444, 17.952672], [7.969215, -0.035633, 18.890154], [1.97557, 1.728339, 19.738601], [7.970457, 3.52673, 20.65794], [7.99833, 6.280938, 0.960644], [2.001596, 8.045127, 1.761534], [1.998056, 5.387907, 2.745717], [7.993273, 7.139519, 3.798764], [7.997067, 4.421755, 4.356719], [7.974998, 1.709324, 15.065054], [1.988342, 3.566112, 13.803245], [7.983885, 5.353974, 13.075095], [7.986063, 2.645397, 12.175597], [1.987806, 4.48238, 11.210879], [5.994613, 1.779845, 10.377738], [7.987985, 3.522542, 9.497157], [1.988852, 5.36309, 8.504769], [2.001848, 2.646997, 7.642461], [7.987968, 4.384824, 6.894397], [2.203146, 6.362421, 5.617137], [3.998624, 8.269388, 5.625774]]}}, {"cell": "Σ5(210) tilt boundary with one Co", "site": "in place of one Al, 0.6 Å from site 1, with like sites only 2.54 Å apart, 9 neighbours at 2.41–2.55 Å and the next at 3.60", "energy_from_the_grain_eV": -0.781, "dft_version": "0.2.0", "k_mesh": [6, 6, 3], "energy_eV": -52142.53222398396, "stress_GPa": [[1.441, -0.01, -0.0477], [-0.01, 1.8337, -0.7201], [-0.0477, -0.7201, 1.0252]], "total_site_moment_bohr_magnetons": 0.0, "start_made_by": "relaxation in the learned potential PET-OMat", "start_angstrom": {"symbols": ["Al", "Al", "Al", "Al", "Al", "Al", "Al", "Al", "Al", "Al", "Al", "Al", "Co", "Al", "Al", "Al", "Al", "Al", "Al", "Al", "Al", "Al", "Al", "Al", "Al", "Al", "Al", "Al", "Al", "Al", "Al", "Al", "Al", "Al", "Al", "Al", "Al", "Al", "Al", "Al", "Al", "Al", "Al", "Al", "Al", "Al", "Al", "Al", "Al", "Al", "Al", "Al", "Al", "Al", "Al", "Al", "Al", "Al", "Al", "Al", "Al", "Al", "Al", "Al", "Al", "Al", "Al", "Al", "Al", "Al", "Al", "Al", "Al", "Al", "Al", "Al", "Al", "Al", "Al", "Al", "Al", "Al", "Al", "Al", "Al", "Al", "Al", "Al"], "cell": [[7.9864, 0.0, 0.0], [0.0, 8.929067, 0.0], [1.963323, -0.967316, 20.647925]], "positions": [[3.978616, 8.268409, 15.920023], [3.973488, 5.535529, 16.970957], [2.031644, 7.282267, 17.820817], [1.970121, 4.589924, 18.869618], [3.972318, 6.350443, 19.698886], [9.964223, -0.818892, 20.596916], [2.007965, 1.912135, 0.848768], [4.001669, 3.663302, 1.750628], [3.998627, 0.992261, 2.694054], [2.002523, 2.736063, 3.624783], [1.996287, 0.06747, 4.351585], [2.072419, 6.400577, 14.981419], [3.974961, 7.448129, 13.658903], [2.406091, 0.439991, 13.82366], [2.020796, 6.945206, 12.230254], [3.979753, -0.215305, 11.479956], [7.976001, 6.081034, 10.403439], [2.04388, 7.858002, 9.550341], [3.986005, 0.74786, 8.590252], [3.988875, 7.007052, 7.595865], [2.002301, -0.114657, 6.911284], [3.993921, 1.778082, 5.631443], [6.002667, 3.816766, 16.276849], [5.955132, 1.035676, 16.891301], [3.973019, 2.820844, 17.939679], [3.973199, 0.112532, 18.753023], [5.968602, 1.861237, 19.692271], [3.97221, 3.644253, 20.647397], [4.005699, 6.391193, 0.886409], [5.997632, 8.138249, 1.74557], [5.995118, 5.459131, 2.69604], [3.998735, 7.203391, 3.645405], [3.997296, 4.522904, 4.355096], [3.973674, 2.26194, 15.250095], [6.030724, 3.324598, 13.763552], [3.975727, 5.102805, 13.133293], [3.980843, 2.4043, 12.22558], [5.988285, 4.282347, 11.251788], [2.021639, 1.583075, 10.429111], [3.985993, 3.371121, 9.509287], [5.993471, 5.234044, 8.560676], [5.989742, 2.547453, 7.609983], [3.98821, 4.342011, 6.91044], [5.998157, 6.263299, 5.611874], [7.970173, 8.137133, 16.245475], [7.967199, 5.52405, 16.976584], [5.916741, 7.281258, 17.821766], [5.975621, 4.589942, 18.871356], [7.965317, 6.357949, 19.692251], [5.965139, -0.817538, 20.596838], [5.999587, 1.919379, 0.880146], [7.996955, 3.664579, 1.745361], [7.994341, 0.992853, 2.685969], [5.993504, 2.737241, 3.633891], [5.995688, 0.06613, 4.353166], [5.873278, 6.394197, 14.982436], [7.968047, 8.052869, 13.696489], [5.542668, 0.44102, 13.823735], [5.934354, 6.944169, 12.233223], [7.976974, -0.159981, 11.17446], [3.983288, 6.037862, 10.366061], [5.926688, 7.857591, 9.552899], [7.980619, 0.775504, 8.531038], [7.981437, 7.029472, 7.632094], [5.97468, -0.115199, 6.913419], [7.988538, 1.808517, 5.596925], [1.947552, 3.818765, 16.271938], [1.996702, 1.036763, 16.885371], [7.9686, 2.765607, 17.887668], [7.967363, 0.107706, 18.81934], [1.976868, 1.860826, 19.691643], [7.964113, 3.637165, 20.622681], [7.994516, 6.390916, 0.883433], [2.007496, 8.137407, 1.744697], [2.00529, 5.462962, 2.704327], [7.99081, 7.203996, 3.633698], [7.988854, 4.524522, 4.34532], [7.965805, 1.770446, 15.017238], [1.92266, 3.319355, 13.759676], [7.972479, 5.278715, 13.224925], [7.971149, 2.388196, 12.1628], [1.976796, 4.282338, 11.249583], [5.945037, 1.582618, 10.427317], [7.97883, 3.397967, 9.495075], [1.979838, 5.235062, 8.560339], [1.988183, 2.547856, 7.610967], [7.981692, 4.367511, 6.900504], [1.99079, 6.261544, 5.614728]]}, "relaxed_by_dft_angstrom": {"symbols": ["Al", "Al", "Al", "Al", "Al", "Al", "Al", "Al", "Al", "Al", "Al", "Al", "Co", "Al", "Al", "Al", "Al", "Al", "Al", "Al", "Al", "Al", "Al", "Al", "Al", "Al", "Al", "Al", "Al", "Al", "Al", "Al", "Al", "Al", "Al", "Al", "Al", "Al", "Al", "Al", "Al", "Al", "Al", "Al", "Al", "Al", "Al", "Al", "Al", "Al", "Al", "Al", "Al", "Al", "Al", "Al", "Al", "Al", "Al", "Al", "Al", "Al", "Al", "Al", "Al", "Al", "Al", "Al", "Al", "Al", "Al", "Al", "Al", "Al", "Al", "Al", "Al", "Al", "Al", "Al", "Al", "Al", "Al", "Al", "Al", "Al", "Al", "Al"], "cell": [[7.9864, 0.0, 0.0], [0.0, 8.929067, 0.0], [1.963323, -0.967316, 20.647925]], "positions": [[3.974686, 8.248529, 15.956362], [3.97294, 5.531168, 17.00176], [2.017919, 7.28266, 17.851639], [1.964301, 4.59819, 18.870677], [3.971259, 6.358363, 19.711989], [9.962298, -0.803511, 20.603674], [2.007238, 1.929947, 0.859066], [4.002854, 3.686301, 1.747577], [3.99879, 1.023566, 2.691471], [2.001333, 2.768412, 3.623288], [2.002269, 0.099867, 4.3453], [2.073637, 6.38027, 14.985264], [3.977739, 7.449667, 13.667977], [2.379518, 0.403629, 13.833432], [2.03257, 6.935196, 12.218513], [3.981781, -0.21717, 11.461817], [7.976106, 6.076668, 10.395607], [2.03117, 7.842708, 9.547189], [3.985345, 0.725239, 8.579008], [3.98717, 6.985859, 7.604215], [1.99645, -0.130022, 6.906394], [3.993671, 1.776798, 5.626123], [5.998398, 3.816078, 16.25872], [5.954735, 1.041527, 16.918747], [3.97132, 2.835335, 17.942937], [3.971226, 0.128638, 18.765557], [5.967204, 1.877419, 19.697858], [3.970971, 3.660285, 20.645379], [4.00828, 6.408362, 0.889052], [5.99663, 8.16115, 1.749747], [5.998372, 5.488085, 2.690854], [4.002715, 7.236492, 3.646763], [3.998929, 4.561371, 4.339703], [3.975522, 2.196671, 15.25385], [6.02466, 3.271551, 13.748519], [3.979626, 5.102531, 13.11425], [3.981778, 2.397957, 12.208931], [5.984631, 4.286555, 11.237693], [2.018083, 1.579715, 10.408411], [3.984858, 3.364869, 9.500034], [5.987329, 5.210118, 8.547248], [5.987158, 2.523384, 7.620317], [3.984808, 4.312941, 6.892442], [5.997612, 6.274548, 5.616905], [7.96631, 8.140503, 16.244151], [7.965792, 5.528113, 16.992913], [5.926681, 7.284105, 17.85345], [5.977135, 4.59957, 18.869733], [7.962763, 6.364689, 19.703366], [5.963573, -0.802456, 20.604065], [5.99792, 1.937721, 0.879209], [7.99515, 3.686947, 1.743054], [7.997365, 1.018622, 2.68351], [5.998777, 2.774812, 3.634137], [5.99723, 0.103785, 4.346478], [5.879011, 6.382518, 14.987694], [7.971619, 7.96283, 13.700222], [5.576645, 0.403327, 13.835905], [5.927681, 6.934292, 12.221063], [7.975199, -0.155747, 11.200072], [3.983626, 6.033919, 10.354817], [5.936566, 7.842472, 9.547978], [7.979509, 0.747913, 8.547598], [7.981751, 7.008143, 7.643022], [5.978086, -0.133332, 6.908274], [7.989637, 1.813358, 5.604037], [1.94699, 3.814129, 16.256988], [1.992734, 1.040047, 16.917007], [7.966148, 2.774487, 17.88216], [7.965503, 0.117105, 18.824171], [1.974141, 1.876409, 19.700888], [7.962013, 3.656809, 20.619648], [7.989883, 6.408416, 0.889339], [2.007625, 8.158084, 1.74653], [2.005133, 5.492319, 2.696625], [7.990533, 7.238737, 3.64262], [7.995086, 4.564045, 4.336865], [7.970732, 1.745183, 15.025863], [1.933837, 3.272248, 13.746767], [7.972615, 5.236139, 13.187886], [7.973522, 2.408337, 12.133415], [1.980299, 4.286836, 11.236699], [5.948207, 1.579439, 10.406295], [7.977496, 3.388378, 9.48558], [1.983478, 5.210473, 8.548729], [1.987091, 2.522344, 7.62512], [7.981109, 4.348277, 6.8896], [1.99243, 6.273033, 5.621617]]}}, {"cell": "Σ5(210) tilt boundary with one Co", "site": "in place of one Al, 0.5 Å from site 1, with like sites only 2.54 Å apart, 9 neighbours at 2.42–2.55 Å and the next at 3.60", "energy_from_the_grain_eV": -0.764, "dft_version": "0.2.0", "k_mesh": [6, 6, 3], "energy_eV": -52142.52821497726, "stress_GPa": [[1.6019, -0.0044, -0.0504], [-0.0044, 1.8051, 0.5936], [-0.0504, 0.5936, 0.9036]], "total_site_moment_bohr_magnetons": 0.0, "start_made_by": "relaxation in the learned potential PET-OMat", "start_angstrom": {"symbols": ["Al", "Al", "Al", "Al", "Al", "Al", "Al", "Al", "Al", "Al", "Al", "Al", "Al", "Al", "Al", "Al", "Al", "Al", "Al", "Al", "Al", "Al", "Al", "Al", "Al", "Al", "Al", "Al", "Al", "Al", "Al", "Al", "Al", "Al", "Al", "Al", "Al", "Al", "Al", "Al", "Al", "Al", "Al", "Al", "Al", "Al", "Al", "Al", "Al", "Al", "Al", "Al", "Al", "Al", "Co", "Al", "Al", "Al", "Al", "Al", "Al", "Al", "Al", "Al", "Al", "Al", "Al", "Al", "Al", "Al", "Al", "Al", "Al", "Al", "Al", "Al", "Al", "Al", "Al", "Al", "Al", "Al", "Al", "Al", "Al", "Al", "Al", "Al"], "cell": [[7.9864, 0.0, 0.0], [0.0, 8.929067, 0.0], [1.963323, -0.967316, 20.647925]], "positions": [[3.970286, 8.045954, 16.322205], [3.970286, 5.382262, 17.02033], [1.972572, 7.179161, 17.985674], [1.97463, 4.541319, 18.926354], [3.968179, 6.316697, 19.765166], [9.909237, -0.791962, 20.751161], [2.001906, 1.971547, 0.988063], [3.990072, 3.763762, 1.822723], [4.025478, 1.094463, 2.815262], [1.997379, 2.751577, 3.822339], [1.9952, -0.036544, 4.270293], [1.973859, 6.169684, 15.03938], [3.991035, 7.925046, 13.762152], [1.98656, 0.779095, 13.046486], [1.989897, 6.994499, 12.112578], [3.989809, -0.132921, 11.138035], [7.982521, 6.09545, 10.266969], [1.994793, 7.849828, 9.393101], [4.051483, 0.691492, 8.400534], [4.012421, 6.940988, 7.458673], [1.998723, -0.164723, 6.817826], [4.088708, 1.58026, 5.550885], [5.973633, 3.583882, 16.328824], [5.967204, 0.92164, 17.036821], [3.968007, 2.70456, 17.97347], [3.96913, 0.056893, 18.94406], [5.952843, 1.854214, 19.786816], [3.965989, 3.659185, 20.689059], [4.034069, 6.467942, 0.993875], [5.992102, 8.265991, 2.03997], [5.991125, 5.627983, 2.784515], [4.419054, 7.574315, 4.375178], [3.938663, 4.720966, 4.317869], [3.974354, 1.69829, 15.035459], [5.980159, 3.454982, 13.772464], [3.988775, 5.25164, 13.053653], [3.982048, 2.527705, 12.105527], [5.983213, 4.337584, 11.181186], [1.992258, 1.60031, 10.267121], [3.981598, 3.371428, 9.43222], [5.987632, 5.151088, 8.507983], [5.98878, 2.452113, 7.538623], [3.961892, 4.156638, 6.81869], [5.989963, 5.746339, 5.813104], [7.964353, 8.045095, 16.319306], [7.964728, 5.393614, 17.054784], [5.965495, 7.178015, 17.983852], [5.962769, 4.541627, 18.927951], [7.961142, 6.335701, 19.806967], [6.011305, -0.791055, 20.749519], [5.99593, 2.009944, 0.94432], [8.000282, 3.764895, 1.823553], [7.955164, 1.093871, 2.816726], [5.989977, 2.920234, 3.714734], [5.986918, 0.565307, 4.225454], [5.976528, 6.166918, 15.03872], [7.967062, 7.924194, 13.758631], [5.979416, 0.783607, 13.041402], [5.981106, 7.006793, 12.069844], [7.978912, -0.133872, 11.13691], [3.989242, 6.095842, 10.267942], [5.988142, 7.847253, 9.328337], [7.926483, 0.69078, 8.399168], [7.968307, 6.94095, 7.458056], [5.990506, -0.284881, 6.48475], [7.891783, 1.582695, 5.55204], [1.966563, 3.583315, 16.323436], [1.975403, 0.920968, 17.035634], [7.963376, 2.710295, 17.987409], [7.962369, 0.073851, 18.916637], [1.982611, 1.853475, 19.787061], [7.960792, 3.683377, 20.695715], [7.955574, 6.469736, 0.995894], [2.003567, 8.213624, 1.750428], [1.998022, 5.653317, 2.735486], [7.559167, 7.574913, 4.377166], [8.037762, 4.722306, 4.319227], [7.969918, 1.696152, 15.034506], [1.984644, 3.462378, 13.765176], [7.970457, 5.251705, 13.049345], [7.981545, 2.526306, 12.104254], [1.991301, 4.343358, 11.160006], [5.985341, 1.612888, 10.276782], [7.992339, 3.371564, 9.432345], [1.99586, 5.202926, 8.452033], [1.995806, 2.4514, 7.531946], [8.017324, 4.15766, 6.820132], [1.997693, 6.229656, 5.581127]]}, "relaxed_by_dft_angstrom": {"symbols": ["Al", "Al", "Al", "Al", "Al", "Al", "Al", "Al", "Al", "Al", "Al", "Al", "Al", "Al", "Al", "Al", "Al", "Al", "Al", "Al", "Al", "Al", "Al", "Al", "Al", "Al", "Al", "Al", "Al", "Al", "Al", "Al", "Al", "Al", "Al", "Al", "Al", "Al", "Al", "Al", "Al", "Al", "Al", "Al", "Al", "Al", "Al", "Al", "Al", "Al", "Al", "Al", "Al", "Al", "Co", "Al", "Al", "Al", "Al", "Al", "Al", "Al", "Al", "Al", "Al", "Al", "Al", "Al", "Al", "Al", "Al", "Al", "Al", "Al", "Al", "Al", "Al", "Al", "Al", "Al", "Al", "Al", "Al", "Al", "Al", "Al", "Al", "Al"], "cell": [[7.9864, 0.0, 0.0], [0.0, 8.929067, 0.0], [1.963323, -0.967316, 20.647925]], "positions": [[3.97089, 8.066308, 16.305781], [3.971983, 5.405422, 17.032626], [1.97696, 7.205309, 17.982626], [1.9688, 4.565273, 18.92339], [3.965328, 6.343203, 19.785893], [9.929188, -0.79996, 20.736466], [2.003676, 1.948799, 0.960397], [3.992653, 3.732056, 1.816845], [4.04698, 1.077147, 2.785292], [2.002091, 2.788564, 3.735078], [2.002069, 0.076921, 4.285579], [1.978435, 6.175553, 15.041229], [3.992511, 7.903506, 13.748002], [1.986024, 0.765283, 13.052785], [1.987143, 6.98775, 12.102434], [3.987416, -0.143746, 11.135985], [7.982053, 6.081025, 10.279432], [1.991107, 7.843708, 9.400891], [4.029678, 0.688166, 8.431682], [4.00507, 6.928067, 7.499404], [1.990496, -0.171149, 6.8215], [4.085334, 1.599833, 5.554622], [5.968079, 3.60613, 16.317318], [5.961042, 0.941125, 17.03457], [3.968621, 2.729235, 17.974435], [3.967971, 0.07916, 18.930958], [5.959463, 1.870333, 19.780556], [3.96523, 3.659125, 20.680475], [4.032177, 6.445232, 0.985575], [5.996892, 8.232787, 2.021299], [5.993436, 5.602111, 2.784895], [4.394363, 7.587446, 4.367978], [3.943348, 4.743712, 4.317942], [3.97291, 1.706572, 15.032279], [5.978224, 3.439882, 13.765339], [3.988078, 5.240848, 13.047445], [3.978175, 2.512314, 12.114082], [5.983513, 4.325703, 11.181489], [1.990609, 1.601229, 10.286311], [3.980817, 3.363176, 9.439723], [5.986022, 5.130685, 8.507774], [5.985875, 2.439035, 7.579361], [3.964321, 4.151097, 6.815691], [5.989535, 5.79718, 5.820183], [7.96232, 8.0646, 16.316], [7.965693, 5.419023, 17.053525], [5.959834, 7.202447, 17.981905], [5.965343, 4.565074, 18.925288], [7.959825, 6.343389, 19.807506], [5.989461, -0.800786, 20.734744], [5.995555, 1.984711, 0.932464], [7.99819, 3.732007, 1.819746], [7.947171, 1.080333, 2.789409], [5.995278, 2.904441, 3.696624], [5.995124, 0.544462, 4.234594], [5.979412, 6.16646, 15.030068], [7.970228, 7.909096, 13.755063], [5.982736, 0.773772, 13.031504], [5.983851, 6.995879, 12.08128], [7.979827, -0.14343, 11.139967], [3.986528, 6.078638, 10.279059], [5.984813, 7.831011, 9.347348], [7.938402, 0.687839, 8.436825], [7.968245, 6.925364, 7.499625], [5.987644, -0.284169, 6.517751], [7.897015, 1.596073, 5.559227], [1.973757, 3.609598, 16.315751], [1.97918, 0.940523, 17.034534], [7.962216, 2.741231, 17.968864], [7.959043, 0.094343, 18.914343], [1.974257, 1.870725, 19.779976], [7.959263, 3.665387, 20.692892], [7.957256, 6.44345, 0.985301], [2.001557, 8.175342, 1.788886], [2.001671, 5.59917, 2.706657], [7.591708, 7.587771, 4.372036], [8.043326, 4.746526, 4.316857], [7.974557, 1.69643, 15.02781], [1.985648, 3.449112, 13.76017], [7.972689, 5.242948, 13.051656], [7.984978, 2.519088, 12.111732], [1.990067, 4.327635, 11.154075], [5.984281, 1.604936, 10.296809], [7.989104, 3.361715, 9.439156], [1.990808, 5.190955, 8.447784], [1.991897, 2.443629, 7.571651], [8.008084, 4.147278, 6.812184], [1.998074, 6.270136, 5.585125]]}}, {"cell": "clean Σ9(221) tilt boundary", "dft_version": "0.2.0", "k_mesh": [6, 6, 2], "energy_eV": -51873.95274300951, "stress_GPa": [[0.6653, -0.0, -0.0], [-0.0, 0.4298, -0.0756], [-0.0, -0.0756, -0.1205]], "total_site_moment_bohr_magnetons": 0.0, "start_made_by": "relaxation in the learned potential PET-OMat", "start_angstrom": {"symbols": ["Al", "Al", "Al", "Al", "Al", "Al", "Al", "Al", "Al", "Al", "Al", "Al", "Al", "Al", "Al", "Al", "Al", "Al", "Al", "Al", "Al", "Al", "Al", "Al", "Al", "Al", "Al", "Al", "Al", "Al", "Al", "Al", "Al", "Al", "Al", "Al", "Al", "Al", "Al", "Al", "Al", "Al", "Al", "Al", "Al", "Al", "Al", "Al", "Al", "Al", "Al", "Al", "Al", "Al", "Al", "Al", "Al", "Al", "Al", "Al", "Al", "Al", "Al", "Al", "Al", "Al", "Al", "Al", "Al", "Al", "Al", "Al", "Al", "Al", "Al", "Al", "Al", "Al", "Al", "Al", "Al", "Al", "Al", "Al", "Al", "Al", "Al", "Al", "Al", "Al", "Al", "Al", "Al", "Al", "Al", "Al"], "cell": [[8.470856, 0.0, 0.0], [0.0, 8.470856, 0.0], [-0.0, -1.976533, 22.169873]], "positions": [[0.696981, 6.234235, 17.330133], [2.10879, 0.186205, 16.924385], [0.696981, 1.96728, 18.621892], [2.10879, 4.391044, 18.980704], [0.696981, -1.683618, 19.920353], [2.10879, 0.587889, 20.543976], [0.696981, 2.988031, 21.191383], [2.10879, 5.304702, 21.759375], [0.696981, 1.185464, 0.437215], [2.10879, 3.502134, 1.005208], [0.696981, 5.902277, 1.652615], [2.10879, 8.173784, 2.276238], [0.696981, 2.099122, 3.215887], [2.10879, 4.522885, 3.574698], [0.696981, 6.30396, 5.272205], [2.10879, 0.255931, 4.866457], [0.696981, 2.575184, 16.034259], [2.10879, 4.859469, 15.412936], [0.696981, -1.197228, 14.764753], [2.10879, 1.113983, 14.130154], [0.696981, 3.473735, 13.374828], [2.10879, 5.840253, 12.779496], [0.696981, -0.286709, 12.099228], [2.10879, 2.048191, 11.437266], [0.696981, 4.441974, 10.759324], [2.10879, 6.776875, 10.097363], [0.696981, 0.649913, 9.417095], [2.10879, 3.016431, 8.821762], [0.696981, 5.376183, 8.066436], [2.10879, 7.687393, 7.431838], [0.696981, 1.630697, 6.783655], [2.10879, 3.914982, 6.162332], [3.5206, 6.234235, 17.330133], [4.932409, 0.186205, 16.924385], [3.5206, 1.96728, 18.621892], [4.932409, 4.391044, 18.980704], [3.5206, -1.683618, 19.920353], [4.932409, 0.587889, 20.543976], [3.5206, 2.988031, 21.191383], [4.932409, 5.304702, 21.759375], [3.5206, 1.185464, 0.437215], [4.932409, 3.502134, 1.005208], [3.5206, 5.902277, 1.652615], [4.932409, 8.173784, 2.276238], [3.5206, 2.099122, 3.215887], [4.932409, 4.522885, 3.574698], [3.5206, 6.30396, 5.272205], [4.932409, 0.255931, 4.866457], [3.5206, 2.575184, 16.034259], [4.932409, 4.859469, 15.412936], [3.5206, -1.197228, 14.764753], [4.932409, 1.113983, 14.130154], [3.5206, 3.473735, 13.374828], [4.932409, 5.840253, 12.779496], [3.5206, -0.286709, 12.099228], [4.932409, 2.048191, 11.437266], [3.5206, 4.441974, 10.759324], [4.932409, 6.776875, 10.097363], [3.5206, 0.649913, 9.417095], [4.932409, 3.016431, 8.821762], [3.5206, 5.376183, 8.066436], [4.932409, 7.687393, 7.431838], [3.5206, 1.630697, 6.783655], [4.932409, 3.914982, 6.162332], [6.344218, 6.234235, 17.330133], [7.756028, 0.186205, 16.924385], [6.344218, 1.96728, 18.621892], [7.756028, 4.391044, 18.980704], [6.344218, -1.683618, 19.920353], [7.756028, 0.587889, 20.543976], [6.344218, 2.988031, 21.191383], [7.756028, 5.304702, 21.759375], [6.344218, 1.185464, 0.437215], [7.756028, 3.502134, 1.005208], [6.344218, 5.902277, 1.652615], [7.756028, 8.173784, 2.276238], [6.344218, 2.099122, 3.215887], [7.756028, 4.522885, 3.574698], [6.344218, 6.30396, 5.272205], [7.756028, 0.255931, 4.866457], [6.344218, 2.575184, 16.034259], [7.756028, 4.859469, 15.412936], [6.344218, -1.197228, 14.764753], [7.756028, 1.113983, 14.130154], [6.344218, 3.473735, 13.374828], [7.756028, 5.840253, 12.779496], [6.344218, -0.286709, 12.099228], [7.756028, 2.048191, 11.437266], [6.344218, 4.441974, 10.759324], [7.756028, 6.776875, 10.097363], [6.344218, 0.649913, 9.417095], [7.756028, 3.016431, 8.821762], [6.344218, 5.376183, 8.066436], [7.756028, 7.687393, 7.431838], [6.344218, 1.630697, 6.783655], [7.756028, 3.914982, 6.162332]]}, "relaxed_by_dft_angstrom": {"symbols": ["Al", "Al", "Al", "Al", "Al", "Al", "Al", "Al", "Al", "Al", "Al", "Al", "Al", "Al", "Al", "Al", "Al", "Al", "Al", "Al", "Al", "Al", "Al", "Al", "Al", "Al", "Al", "Al", "Al", "Al", "Al", "Al", "Al", "Al", "Al", "Al", "Al", "Al", "Al", "Al", "Al", "Al", "Al", "Al", "Al", "Al", "Al", "Al", "Al", "Al", "Al", "Al", "Al", "Al", "Al", "Al", "Al", "Al", "Al", "Al", "Al", "Al", "Al", "Al", "Al", "Al", "Al", "Al", "Al", "Al", "Al", "Al", "Al", "Al", "Al", "Al", "Al", "Al", "Al", "Al", "Al", "Al", "Al", "Al", "Al", "Al", "Al", "Al", "Al", "Al", "Al", "Al", "Al", "Al", "Al", "Al"], "cell": [[8.470856, 0.0, 0.0], [0.0, 8.470856, 0.0], [0.0, -1.976533, 22.169873]], "positions": [[0.696981, 6.229001, 17.336479], [2.10879, 0.177222, 16.872557], [0.696981, 1.940327, 18.605692], [2.10879, 4.371226, 19.00581], [0.696981, -1.684727, 19.921226], [2.10879, 0.599334, 20.554629], [0.696981, 2.985345, 21.175423], [2.10879, 5.308832, 21.767718], [0.696981, 1.181334, 0.428872], [2.10879, 3.50482, 1.021167], [0.696981, 5.890831, 1.641961], [2.10879, 8.174893, 2.275364], [0.696981, 2.118939, 3.190781], [2.10879, 4.549839, 3.590899], [0.696981, 6.312944, 5.324033], [2.10879, 0.261165, 4.860111], [0.696981, 2.576846, 16.02574], [2.10879, 4.871409, 15.406802], [0.696981, -1.206397, 14.759712], [2.10879, 1.113511, 14.11714], [0.696981, 3.477314, 13.383515], [2.10879, 5.834682, 12.773413], [0.696981, -0.284554, 12.097152], [2.10879, 2.055143, 11.438552], [0.696981, 4.435023, 10.758039], [2.10879, 6.774719, 10.099438], [0.696981, 0.655483, 9.423177], [2.10879, 3.012851, 8.813076], [0.696981, 5.376655, 8.079451], [2.10879, 7.696562, 7.436878], [0.696981, 1.618757, 6.789789], [2.10879, 3.913319, 6.170851], [3.5206, 6.229001, 17.336479], [4.932409, 0.177222, 16.872557], [3.5206, 1.940327, 18.605692], [4.932409, 4.371226, 19.00581], [3.5206, -1.684727, 19.921226], [4.932409, 0.599334, 20.554629], [3.5206, 2.985345, 21.175423], [4.932409, 5.308832, 21.767718], [3.5206, 1.181334, 0.428872], [4.932409, 3.50482, 1.021167], [3.5206, 5.890831, 1.641961], [4.932409, 8.174893, 2.275364], [3.5206, 2.118939, 3.190781], [4.932409, 4.549839, 3.590899], [3.5206, 6.312944, 5.324033], [4.932409, 0.261165, 4.860111], [3.5206, 2.576846, 16.02574], [4.932409, 4.871409, 15.406802], [3.5206, -1.206397, 14.759712], [4.932409, 1.113511, 14.11714], [3.5206, 3.477314, 13.383515], [4.932409, 5.834682, 12.773413], [3.5206, -0.284554, 12.097152], [4.932409, 2.055143, 11.438552], [3.5206, 4.435023, 10.758039], [4.932409, 6.774719, 10.099438], [3.5206, 0.655483, 9.423177], [4.932409, 3.012851, 8.813076], [3.5206, 5.376655, 8.079451], [4.932409, 7.696562, 7.436878], [3.5206, 1.618757, 6.789789], [4.932409, 3.913319, 6.170851], [6.344218, 6.229001, 17.336479], [7.756028, 0.177222, 16.872557], [6.344218, 1.940327, 18.605692], [7.756028, 4.371226, 19.00581], [6.344218, -1.684727, 19.921226], [7.756028, 0.599334, 20.554629], [6.344218, 2.985345, 21.175423], [7.756028, 5.308832, 21.767718], [6.344218, 1.181334, 0.428872], [7.756028, 3.50482, 1.021167], [6.344218, 5.890831, 1.641961], [7.756028, 8.174893, 2.275364], [6.344218, 2.118939, 3.190781], [7.756028, 4.549839, 3.590899], [6.344218, 6.312944, 5.324033], [7.756028, 0.261165, 4.860111], [6.344218, 2.576846, 16.02574], [7.756028, 4.871409, 15.406802], [6.344218, -1.206397, 14.759712], [7.756028, 1.113511, 14.11714], [6.344218, 3.477314, 13.383515], [7.756028, 5.834682, 12.773413], [6.344218, -0.284554, 12.097152], [7.756028, 2.055143, 11.438552], [6.344218, 4.435023, 10.758039], [7.756028, 6.774719, 10.099438], [6.344218, 0.655483, 9.423177], [7.756028, 3.012851, 8.813076], [6.344218, 5.376655, 8.079451], [7.756028, 7.696562, 7.436878], [6.344218, 1.618757, 6.789789], [7.756028, 3.913319, 6.170851]]}}, {"cell": "Σ9(221) tilt boundary with one Co", "site": "interstitial, with like sites only 2.81 Å apart, 8 neighbours at 2.31–2.52 Å and the next at 3.57", "energy_from_the_grain_eV": -0.538, "dft_version": "0.2.0", "k_mesh": [6, 6, 2], "energy_eV": -57006.513066312946, "stress_GPa": [[0.4486, -0.0, -0.0], [-0.0, 0.552, 0.172], [-0.0, 0.172, -0.5512]], "total_site_moment_bohr_magnetons": 0.0, "start_made_by": "relaxation in the learned potential PET-OMat", "start_angstrom": {"symbols": ["Al", "Al", "Al", "Al", "Al", "Al", "Al", "Al", "Al", "Al", "Al", "Al", "Al", "Al", "Al", "Al", "Al", "Al", "Al", "Al", "Al", "Al", "Al", "Al", "Al", "Al", "Al", "Al", "Al", "Al", "Al", "Al", "Al", "Al", "Al", "Al", "Al", "Al", "Al", "Al", "Al", "Al", "Al", "Al", "Al", "Al", "Al", "Al", "Al", "Al", "Al", "Al", "Al", "Al", "Al", "Al", "Al", "Al", "Al", "Al", "Al", "Al", "Al", "Al", "Al", "Al", "Al", "Al", "Al", "Al", "Al", "Al", "Al", "Al", "Al", "Al", "Al", "Al", "Al", "Al", "Al", "Al", "Al", "Al", "Al", "Al", "Al", "Al", "Al", "Al", "Al", "Al", "Al", "Al", "Al", "Al", "Co"], "cell": [[8.470856, 0.0, 0.0], [0.0, 8.470856, 0.0], [0.0, -1.976533, 22.169873]], "positions": [[0.705598, 6.414933, 17.357893], [2.109265, 0.311363, 16.476196], [0.703049, 1.441333, 18.636125], [2.109265, 3.965262, 18.630214], [0.682914, -1.935142, 20.006985], [2.109265, 0.383165, 20.797639], [0.685258, 2.788191, 21.060317], [2.109265, 5.060416, 21.786836], [0.680188, 0.960697, 0.525088], [2.109265, 3.359479, 1.087095], [0.698399, 5.69371, 1.613464], [2.109265, 7.939963, 2.358972], [0.699555, 2.036377, 3.15185], [2.109265, 4.477788, 3.632553], [0.695631, 6.376166, 5.246341], [2.109265, 0.331243, 4.88039], [0.677143, 2.729464, 16.203126], [2.109265, 4.981238, 15.485873], [0.677559, -1.115542, 14.677828], [2.109265, 1.307133, 14.047178], [0.698206, 3.617393, 13.458651], [2.109265, 5.941042, 12.777826], [0.697775, -0.144303, 12.08526], [2.109265, 2.204213, 11.430384], [0.698768, 4.549938, 10.778363], [2.109265, 6.895397, 10.11826], [0.697616, 0.768295, 9.420902], [2.109265, 3.125496, 8.828728], [0.698166, 5.494397, 8.105117], [2.109265, 7.787257, 7.430369], [0.699125, 1.725057, 6.804577], [2.109265, 4.037112, 6.223581], [3.512931, 6.414933, 17.357893], [4.969778, 0.285313, 16.615618], [3.51548, 1.441333, 18.636125], [4.912385, 4.205403, 18.735727], [3.535616, -1.935142, 20.006985], [4.973551, 0.382589, 20.701976], [3.533272, 2.788191, 21.060317], [4.932284, 5.092116, 21.797955], [3.538341, 0.960697, 0.525088], [4.935708, 3.354119, 1.061689], [3.52013, 5.69371, 1.613464], [4.930889, 7.931825, 2.386472], [3.518974, 2.036377, 3.15185], [4.930214, 4.459617, 3.625856], [3.522898, 6.376166, 5.246341], [4.931051, 0.33631, 4.89274], [3.541386, 2.729464, 16.203126], [4.926665, 5.015952, 15.464523], [3.54097, -1.115542, 14.677828], [4.936708, 1.294475, 14.087609], [3.520324, 3.617393, 13.458651], [4.934559, 5.937337, 12.754749], [3.520754, -0.144303, 12.08526], [4.931126, 2.197143, 11.443096], [3.519761, 4.549938, 10.778363], [4.931488, 6.895058, 10.110718], [3.520913, 0.768295, 9.420902], [4.932196, 3.123332, 8.830818], [3.520363, 5.494397, 8.105117], [4.933428, 7.787144, 7.432299], [3.519404, 1.725057, 6.804577], [4.933262, 4.038555, 6.223278], [6.344693, 6.412692, 17.353525], [7.719607, 0.285313, 16.615618], [6.344693, 1.665465, 18.636213], [7.777, 4.205403, 18.735727], [6.344693, -1.926646, 19.980352], [7.715834, 0.382589, 20.701976], [6.344693, 2.824504, 21.129361], [7.757101, 5.092116, 21.797955], [6.344693, 0.955155, 0.546997], [7.753677, 3.354119, 1.061689], [6.344693, 5.697146, 1.637627], [7.758496, 7.931825, 2.386472], [6.344693, 2.031822, 3.160844], [7.759171, 4.459617, 3.625856], [6.344693, 6.377393, 5.238137], [7.758334, 0.33631, 4.89274], [6.344693, 2.768427, 16.146533], [7.76272, 5.015952, 15.464523], [6.344693, -1.117151, 14.663464], [7.752678, 1.294475, 14.087609], [6.344693, 3.618841, 13.443301], [7.754826, 5.937337, 12.754749], [6.344693, -0.145407, 12.077444], [7.758259, 2.197143, 11.443096], [6.344693, 4.547638, 10.770724], [7.757897, 6.895058, 10.110718], [6.344693, 0.770022, 9.422502], [7.757189, 3.123332, 8.830818], [6.344693, 5.495204, 8.104212], [7.755957, 7.787144, 7.432299], [6.344693, 1.726967, 6.806204], [7.756124, 4.038555, 6.223278], [2.109265, -0.591275, 18.659679]]}, "relaxed_by_dft_angstrom": {"symbols": ["Al", "Al", "Al", "Al", "Al", "Al", "Al", "Al", "Al", "Al", "Al", "Al", "Al", "Al", "Al", "Al", "Al", "Al", "Al", "Al", "Al", "Al", "Al", "Al", "Al", "Al", "Al", "Al", "Al", "Al", "Al", "Al", "Al", "Al", "Al", "Al", "Al", "Al", "Al", "Al", "Al", "Al", "Al", "Al", "Al", "Al", "Al", "Al", "Al", "Al", "Al", "Al", "Al", "Al", "Al", "Al", "Al", "Al", "Al", "Al", "Al", "Al", "Al", "Al", "Al", "Al", "Al", "Al", "Al", "Al", "Al", "Al", "Al", "Al", "Al", "Al", "Al", "Al", "Al", "Al", "Al", "Al", "Al", "Al", "Al", "Al", "Al", "Al", "Al", "Al", "Al", "Al", "Al", "Al", "Al", "Al", "Co"], "cell": [[8.470856, 0.0, 0.0], [0.0, 8.470856, 0.0], [0.0, -1.976533, 22.169873]], "positions": [[0.707847, 6.410959, 17.346516], [2.109265, 0.329838, 16.538287], [0.709334, 1.507776, 18.650056], [2.109265, 4.007623, 18.604684], [0.687123, -1.950546, 19.986379], [2.109265, 0.386761, 20.770421], [0.685322, 2.808122, 21.084175], [2.109265, 5.075842, 21.80206], [0.68403, 0.97194, 0.519327], [2.109265, 3.363595, 1.067486], [0.696554, 5.703442, 1.627799], [2.109265, 7.950934, 2.363384], [0.701291, 2.022539, 3.15979], [2.109265, 4.462757, 3.624323], [0.696771, 6.378081, 5.259426], [2.109265, 0.328823, 4.884816], [0.678243, 2.726059, 16.189462], [2.109265, 4.977484, 15.46446], [0.682353, -1.109017, 14.688337], [2.109265, 1.297027, 14.062042], [0.696793, 3.610188, 13.44253], [2.109265, 5.94433, 12.772418], [0.698385, -0.150407, 12.086915], [2.109265, 2.193191, 11.432274], [0.697315, 4.549887, 10.77654], [2.109265, 6.891542, 10.111848], [0.698009, 0.764963, 9.422365], [2.109265, 3.122335, 8.827895], [0.698325, 5.487821, 8.099097], [2.109265, 7.779582, 7.433838], [0.698632, 1.718907, 6.801925], [2.109265, 4.02837, 6.221009], [3.510682, 6.410959, 17.346516], [4.958154, 0.282182, 16.690832], [3.509195, 1.507776, 18.650056], [4.924156, 4.195392, 18.684965], [3.531407, -1.950546, 19.986379], [4.960612, 0.374754, 20.674184], [3.533207, 2.808122, 21.084175], [4.934788, 5.105352, 21.801431], [3.534499, 0.97194, 0.519327], [4.934838, 3.363863, 1.040199], [3.521976, 5.703442, 1.627799], [4.930654, 7.948823, 2.374924], [3.517238, 2.022539, 3.15979], [4.929375, 4.447987, 3.619587], [3.521758, 6.378081, 5.259426], [4.931433, 0.327227, 4.891084], [3.540286, 2.726059, 16.189462], [4.929946, 4.999782, 15.453879], [3.536176, -1.109017, 14.688337], [4.93491, 1.28311, 14.107593], [3.521736, 3.610188, 13.44253], [4.935233, 5.943752, 12.765847], [3.520144, -0.150407, 12.086915], [4.930628, 2.18542, 11.445312], [3.521214, 4.549887, 10.77654], [4.931241, 6.890403, 10.107878], [3.520521, 0.764963, 9.422365], [4.931642, 3.120797, 8.832411], [3.520204, 5.487821, 8.099097], [4.93414, 7.782227, 7.43372], [3.519898, 1.718907, 6.801925], [4.932617, 4.031415, 6.221376], [6.344693, 6.393948, 17.343347], [7.731232, 0.282182, 16.690832], [6.344693, 1.674957, 18.65133], [7.76523, 4.195392, 18.684965], [6.344693, -1.936453, 19.968206], [7.728774, 0.374754, 20.674184], [6.344693, 2.83895, 21.128117], [7.754598, 5.105352, 21.801431], [6.344693, 0.977115, 0.526467], [7.754548, 3.363863, 1.040199], [6.344693, 5.706957, 1.646665], [7.758732, 7.948823, 2.374924], [6.344693, 2.015952, 3.161617], [7.76001, 4.447987, 3.619587], [6.344693, 6.37842, 5.25461], [7.757952, 0.327227, 4.891084], [6.344693, 2.751408, 16.15404], [7.75944, 4.999782, 15.453879], [6.344693, -1.105075, 14.691822], [7.754476, 1.28311, 14.107593], [6.344693, 3.609479, 13.433728], [7.754152, 5.943752, 12.765847], [6.344693, -0.152721, 12.089249], [7.758758, 2.18542, 11.445312], [6.344693, 4.547454, 10.773765], [7.758145, 6.890403, 10.107878], [6.344693, 0.763172, 9.426392], [7.757744, 3.120797, 8.832411], [6.344693, 5.489327, 8.101023], [7.755245, 7.782227, 7.43372], [6.344693, 1.72021, 6.805131], [7.756769, 4.031415, 6.221376], [2.109265, -0.586661, 18.65476]]}}, {"cell": "Σ9(221) tilt boundary with one Co", "site": "interstitial, with like sites only 2.82 Å apart, 9 neighbours at 2.34–2.73 Å and the next at 3.73", "energy_from_the_grain_eV": -0.441, "dft_version": "0.2.0", "k_mesh": [6, 6, 2], "energy_eV": -57006.420346443316, "stress_GPa": [[0.5535, -0.0758, 0.5755], [-0.0758, -0.0576, 0.0033], [0.5755, 0.0033, -0.4397]], "total_site_moment_bohr_magnetons": 0.0, "start_made_by": "relaxation in the learned potential PET-OMat", "start_angstrom": {"symbols": ["Al", "Al", "Al", "Al", "Al", "Al", "Al", "Al", "Al", "Al", "Al", "Al", "Al", "Al", "Al", "Al", "Al", "Al", "Al", "Al", "Al", "Al", "Al", "Al", "Al", "Al", "Al", "Al", "Al", "Al", "Al", "Al", "Al", "Al", "Al", "Al", "Al", "Al", "Al", "Al", "Al", "Al", "Al", "Al", "Al", "Al", "Al", "Al", "Al", "Al", "Al", "Al", "Al", "Al", "Al", "Al", "Al", "Al", "Al", "Al", "Al", "Al", "Al", "Al", "Al", "Al", "Al", "Al", "Al", "Al", "Al", "Al", "Al", "Al", "Al", "Al", "Al", "Al", "Al", "Al", "Al", "Al", "Al", "Al", "Al", "Al", "Al", "Al", "Al", "Al", "Al", "Al", "Al", "Al", "Al", "Al", "Co"], "cell": [[8.470856, 0.0, 0.0], [0.0, 8.470856, 0.0], [0.0, -1.976533, 22.169873]], "positions": [[1.075608, 5.958652, 17.335958], [2.171623, 0.13931, 16.89161], [0.461596, 1.784358, 18.651535], [1.828323, 4.271028, 19.317995], [0.413769, -1.674167, 19.79467], [1.914167, 0.619506, 20.57186], [0.476634, 2.928591, 21.227313], [1.894741, 5.319828, 21.822176], [0.517931, 1.15036, 0.411063], [1.931603, 3.479594, 1.043054], [0.525614, 5.88392, 1.646536], [1.920818, 8.168124, 2.305235], [0.59395, 2.122468, 3.197929], [1.994126, 4.554361, 3.596621], [0.692461, 6.320521, 5.328258], [2.115848, 0.265286, 4.868049], [1.082272, 2.889258, 16.31966], [2.325844, 5.000136, 15.148631], [0.843613, -1.194319, 14.786221], [2.196456, 1.148688, 14.16883], [0.83825, 3.472968, 13.432684], [2.24934, 5.881243, 12.662145], [0.822202, -0.271805, 12.094323], [2.221585, 2.060859, 11.453426], [0.80458, 4.432979, 10.76424], [2.208472, 6.794553, 10.060726], [0.787668, 0.66633, 9.41825], [2.192196, 3.019659, 8.819076], [0.766488, 5.378199, 8.075857], [2.169534, 7.703474, 7.428499], [0.743666, 1.622591, 6.792868], [2.171989, 3.911903, 6.168634], [3.828146, 6.484199, 17.441342], [5.091212, 0.235075, 16.758932], [3.313891, 2.040371, 18.510539], [4.786651, 4.372768, 19.00998], [3.237562, -1.647031, 19.995036], [4.70707, 0.63154, 20.534993], [3.343455, 2.945609, 21.215365], [4.727565, 5.288314, 21.758152], [3.347158, 1.168758, 0.462413], [4.764756, 3.480711, 1.038222], [3.353179, 5.884887, 1.637184], [4.75078, 8.153499, 2.29429], [3.422864, 2.126788, 3.222409], [4.818275, 4.558359, 3.593602], [3.516211, 6.31887, 5.327951], [4.941875, 0.259622, 4.865934], [3.784068, 2.455485, 15.92166], [5.051479, 4.846697, 15.648638], [3.678969, -1.139774, 14.729863], [5.125772, 1.11958, 14.051097], [3.692276, 3.461138, 13.337154], [5.063063, 5.820738, 12.829003], [3.648463, -0.258603, 12.097191], [5.068878, 2.064591, 11.416263], [3.636776, 4.443721, 10.7431], [5.033567, 6.779551, 10.114368], [3.615664, 0.66837, 9.425097], [5.017894, 3.020785, 8.803722], [3.592488, 5.38122, 8.070753], [4.993858, 7.700237, 7.443597], [3.570293, 1.622767, 6.793461], [4.996921, 3.913924, 6.162983], [6.679338, 6.325677, 17.369823], [7.89753, 0.186042, 16.740744], [6.187309, 1.884387, 18.617974], [7.560282, 4.276159, 19.042538], [6.04043, -1.695089, 19.882283], [7.51971, 0.560045, 20.617686], [6.148832, 2.96866, 21.178408], [7.55577, 5.312213, 21.737842], [6.148161, 1.149293, 0.430165], [7.571557, 3.473884, 1.064605], [6.184646, 5.880667, 1.628651], [7.569112, 8.164927, 2.278645], [6.242313, 2.121086, 3.207025], [7.638054, 4.558286, 3.605624], [6.339598, 6.321524, 5.330769], [7.764969, 0.263062, 4.859433], [6.676091, 2.582937, 16.071444], [7.889556, 4.911284, 15.383685], [6.482291, -1.234614, 14.753318], [7.912234, 1.137744, 14.110703], [6.483342, 3.49294, 13.434091], [7.894083, 5.837501, 12.766685], [6.489404, -0.286106, 12.088432], [7.873273, 2.074023, 11.437511], [6.453962, 4.442103, 10.769375], [7.859552, 6.776684, 10.095155], [6.441204, 0.65969, 9.419119], [7.837506, 3.021512, 8.812763], [6.412985, 5.379597, 8.081082], [7.815246, 7.699609, 7.436981], [6.393237, 1.622068, 6.789778], [7.819502, 3.913995, 6.17088], [3.055853, 4.247136, 17.270304]]}, "relaxed_by_dft_angstrom": {"symbols": ["Al", "Al", "Al", "Al", "Al", "Al", "Al", "Al", "Al", "Al", "Al", "Al", "Al", "Al", "Al", "Al", "Al", "Al", "Al", "Al", "Al", "Al", "Al", "Al", "Al", "Al", "Al", "Al", "Al", "Al", "Al", "Al", "Al", "Al", "Al", "Al", "Al", "Al", "Al", "Al", "Al", "Al", "Al", "Al", "Al", "Al", "Al", "Al", "Al", "Al", "Al", "Al", "Al", "Al", "Al", "Al", "Al", "Al", "Al", "Al", "Al", "Al", "Al", "Al", "Al", "Al", "Al", "Al", "Al", "Al", "Al", "Al", "Al", "Al", "Al", "Al", "Al", "Al", "Al", "Al", "Al", "Al", "Al", "Al", "Al", "Al", "Al", "Al", "Al", "Al", "Al", "Al", "Al", "Al", "Al", "Al", "Co"], "cell": [[8.470856, 0.0, 0.0], [0.0, 8.470856, 0.0], [0.0, -1.976533, 22.169873]], "positions": [[1.054586, 5.998161, 17.340251], [2.203169, 0.147296, 16.876511], [0.465746, 1.85044, 18.64617], [1.816256, 4.302813, 19.296934], [0.405079, -1.687127, 19.826268], [1.900728, 0.613618, 20.559798], [0.469747, 2.931099, 21.23696], [1.891084, 5.313616, 21.82294], [0.507888, 1.155929, 0.412511], [1.928378, 3.475589, 1.03817], [0.516195, 5.878183, 1.66227], [1.909373, 8.169491, 2.303912], [0.578243, 2.112099, 3.197646], [1.98221, 4.537878, 3.602168], [0.706245, 6.317208, 5.330331], [2.124021, 0.257375, 4.86942], [1.084387, 2.815997, 16.234052], [2.317825, 4.979987, 15.194093], [0.846737, -1.190724, 14.775345], [2.230346, 1.152003, 14.150245], [0.844073, 3.488659, 13.414283], [2.253843, 5.879935, 12.690799], [0.833344, -0.265771, 12.095885], [2.231278, 2.068949, 11.445976], [0.812605, 4.442911, 10.761328], [2.214957, 6.794346, 10.068605], [0.791708, 0.666282, 9.421448], [2.196827, 3.021438, 8.818285], [0.773695, 5.379231, 8.077595], [2.1712, 7.702319, 7.430569], [0.750079, 1.620713, 6.792133], [2.182194, 3.913086, 6.176299], [3.819554, 6.44857, 17.397262], [5.099805, 0.225123, 16.793004], [3.308691, 2.035904, 18.533895], [4.7441, 4.373543, 19.020674], [3.228716, -1.658353, 19.957387], [4.707336, 0.614913, 20.544995], [3.330905, 2.946881, 21.239296], [4.714383, 5.295176, 21.766835], [3.334267, 1.164364, 0.444086], [4.760651, 3.476291, 1.035778], [3.342961, 5.881443, 1.65797], [4.735407, 8.162233, 2.290993], [3.404391, 2.115666, 3.210797], [4.807112, 4.53935, 3.598961], [3.530518, 6.313762, 5.325471], [4.94644, 0.256527, 4.863905], [3.812499, 2.466824, 15.946647], [5.057493, 4.847699, 15.580915], [3.686921, -1.145569, 14.72394], [5.133793, 1.122689, 14.071487], [3.694487, 3.474724, 13.342192], [5.071424, 5.838753, 12.801332], [3.661736, -0.256298, 12.092677], [5.071768, 2.069602, 11.425578], [3.642272, 4.451342, 10.746449], [5.042826, 6.784847, 10.102858], [3.617013, 0.670151, 9.425345], [5.021071, 3.022595, 8.808119], [3.599817, 5.380963, 8.071696], [4.994669, 7.700205, 7.438612], [3.575922, 1.62104, 6.792495], [5.009317, 3.911752, 6.167549], [6.658218, 6.310672, 17.353604], [7.905642, 0.183469, 16.788792], [6.178225, 1.90273, 18.626945], [7.534523, 4.297621, 19.046628], [6.041007, -1.702293, 19.881437], [7.522504, 0.570539, 20.596335], [6.138396, 2.965863, 21.193332], [7.541999, 5.303071, 21.757323], [6.141858, 1.153517, 0.425154], [7.571079, 3.476695, 1.058383], [6.17001, 5.880275, 1.644113], [7.559798, 8.166653, 2.278369], [6.2272, 2.10644, 3.199909], [7.625411, 4.539986, 3.606335], [6.350726, 6.31561, 5.328249], [7.77075, 0.258173, 4.862375], [6.683012, 2.593555, 16.079997], [7.908879, 4.909801, 15.375372], [6.492508, -1.216299, 14.747888], [7.924169, 1.145948, 14.119319], [6.48657, 3.497363, 13.418201], [7.894498, 5.846984, 12.760792], [6.495188, -0.277416, 12.089626], [7.879823, 2.076547, 11.43886], [6.460945, 4.447818, 10.768067], [7.867606, 6.782466, 10.093811], [6.445494, 0.661993, 9.422291], [7.842337, 3.021899, 8.814794], [6.422666, 5.378481, 8.079715], [7.817787, 7.701026, 7.438507], [6.398257, 1.619786, 6.791023], [7.828274, 3.912713, 6.17261], [3.023309, 4.212717, 17.295194]]}}, {"cell": "Σ9(221) tilt boundary with one Co", "site": "interstitial, with like sites only 2.82 Å apart, 9 neighbours at 2.34–2.76 Å and the next at 3.60", "energy_from_the_grain_eV": -0.424, "dft_version": "0.2.0", "k_mesh": [6, 6, 2], "energy_eV": -57006.402214938775, "stress_GPa": [[0.5475, 0.0994, 0.4891], [0.0994, 0.0303, -0.1092], [0.4891, -0.1092, -0.4708]], "total_site_moment_bohr_magnetons": 0.0, "start_made_by": "relaxation in the learned potential PET-OMat", "start_angstrom": {"symbols": ["Al", "Al", "Al", "Al", "Al", "Al", "Al", "Al", "Al", "Al", "Al", "Al", "Al", "Al", "Al", "Al", "Al", "Al", "Al", "Al", "Al", "Al", "Al", "Al", "Al", "Al", "Al", "Al", "Al", "Al", "Al", "Al", "Al", "Al", "Al", "Al", "Al", "Al", "Al", "Al", "Al", "Al", "Al", "Al", "Al", "Al", "Al", "Al", "Al", "Al", "Al", "Al", "Al", "Al", "Al", "Al", "Al", "Al", "Al", "Al", "Al", "Al", "Al", "Al", "Al", "Al", "Al", "Al", "Al", "Al", "Al", "Al", "Al", "Al", "Al", "Al", "Al", "Al", "Al", "Al", "Al", "Al", "Al", "Al", "Al", "Al", "Al", "Al", "Al", "Al", "Al", "Al", "Al", "Al", "Al", "Al", "Co"], "cell": [[8.470856, 0.0, 0.0], [0.0, 8.470856, 0.0], [0.0, -1.976533, 22.169873]], "positions": [[0.696534, 6.242042, 17.355348], [2.123989, 0.178518, 16.842451], [0.804884, 1.884813, 18.564331], [2.216391, 4.346073, 18.972763], [0.862209, -1.698349, 19.943631], [2.260804, 0.57724, 20.555206], [0.861609, 2.957727, 21.052745], [2.303754, 5.310582, 21.735368], [0.809471, 1.141176, 0.471526], [2.286921, 3.43162, 0.993598], [0.912645, 5.757979, 1.393533], [2.379381, 8.304891, 2.191824], [0.750357, 2.155433, 3.226648], [2.372116, 4.309412, 3.660269], [0.483305, 6.37401, 5.634782], [1.942663, 0.18151, 4.787985], [0.642662, 2.608226, 16.027027], [2.071747, 4.896158, 15.41093], [0.651181, -1.189481, 14.761411], [2.054828, 1.138691, 14.125773], [0.628327, 3.500852, 13.395843], [2.033168, 5.855885, 12.778387], [0.611515, -0.262217, 12.10375], [2.01988, 2.076733, 11.459424], [0.590653, 4.451121, 10.78151], [1.998966, 6.795911, 10.106979], [0.575202, 0.687734, 9.437917], [1.991226, 3.029755, 8.841333], [0.552874, 5.376914, 8.138171], [1.994916, 7.742719, 7.483641], [0.557847, 1.604329, 6.790556], [1.900596, 3.884151, 6.239336], [3.520256, 6.244474, 17.336692], [4.939967, 0.191501, 16.855896], [3.635726, 1.924633, 18.625018], [5.040299, 4.354872, 19.003071], [3.70902, -1.697493, 19.908553], [5.10993, 0.582606, 20.556461], [3.676678, 2.983158, 21.229585], [5.094493, 5.293218, 21.805699], [3.742282, 1.167325, 0.374758], [5.088517, 3.51747, 1.020247], [3.63535, 5.91924, 1.874843], [5.250382, 8.171477, 2.319222], [3.675125, 2.065757, 3.105174], [5.235524, 4.478966, 3.613782], [3.395035, 6.312719, 5.267169], [4.818476, 0.308705, 4.87771], [3.466394, 2.606044, 16.052765], [4.897095, 4.893196, 15.413214], [3.475853, -1.190031, 14.756684], [4.875632, 1.140638, 14.127943], [3.454544, 3.500172, 13.398575], [4.857395, 5.856089, 12.778654], [3.436811, -0.261312, 12.106926], [4.842517, 2.084428, 11.450678], [3.41763, 4.462081, 10.768008], [4.824524, 6.792607, 10.10117], [3.407074, 0.686906, 9.442974], [4.799232, 3.04846, 8.816059], [3.377855, 5.405322, 8.069156], [4.788448, 7.715852, 7.445573], [3.36076, 1.600855, 6.777839], [4.702573, 3.938026, 6.141999], [6.341796, 6.243698, 17.347184], [7.761045, 0.18051, 16.840779], [6.455511, 1.915542, 18.599899], [7.86065, 4.344195, 18.982901], [6.521036, -1.719258, 19.934429], [7.906963, 0.586884, 20.568397], [6.499879, 2.976077, 21.157306], [7.925381, 5.299858, 21.803281], [6.531898, 1.145654, 0.44618], [7.914282, 3.480077, 1.06361], [6.474294, 5.853898, 1.602342], [8.134656, 7.905123, 2.489466], [6.479254, 2.126933, 3.097455], [8.093796, 4.841832, 3.587226], [6.186209, 6.388284, 5.3792], [7.568042, 0.376623, 4.892765], [6.291929, 2.605587, 16.037591], [7.719179, 4.897934, 15.414559], [6.295992, -1.189381, 14.763057], [7.698774, 1.139058, 14.119525], [6.27678, 3.501231, 13.391239], [7.678236, 5.857579, 12.782297], [6.257797, -0.261204, 12.111319], [7.66496, 2.083627, 11.443875], [6.239961, 4.456957, 10.760084], [7.641173, 6.796071, 10.111747], [6.213931, 0.685915, 9.458427], [7.634015, 3.046412, 8.794463], [6.208249, 5.383219, 8.062193], [7.596036, 7.758588, 7.489304], [6.17179, 1.658987, 6.841122], [7.542409, 3.899548, 6.052024], [1.619215, 6.523402, 3.515844]]}, "relaxed_by_dft_angstrom": {"symbols": ["Al", "Al", "Al", "Al", "Al", "Al", "Al", "Al", "Al", "Al", "Al", "Al", "Al", "Al", "Al", "Al", "Al", "Al", "Al", "Al", "Al", "Al", "Al", "Al", "Al", "Al", "Al", "Al", "Al", "Al", "Al", "Al", "Al", "Al", "Al", "Al", "Al", "Al", "Al", "Al", "Al", "Al", "Al", "Al", "Al", "Al", "Al", "Al", "Al", "Al", "Al", "Al", "Al", "Al", "Al", "Al", "Al", "Al", "Al", "Al", "Al", "Al", "Al", "Al", "Al", "Al", "Al", "Al", "Al", "Al", "Al", "Al", "Al", "Al", "Al", "Al", "Al", "Al", "Al", "Al", "Al", "Al", "Al", "Al", "Al", "Al", "Al", "Al", "Al", "Al", "Al", "Al", "Al", "Al", "Al", "Al", "Co"], "cell": [[8.470856, 0.0, 0.0], [0.0, 8.470856, 0.0], [0.0, -1.976533, 22.169873]], "positions": [[0.688389, 6.239731, 17.349692], [2.106906, 0.179345, 16.856179], [0.813647, 1.906609, 18.578342], [2.236756, 4.348944, 18.979686], [0.876364, -1.704602, 19.934254], [2.278857, 0.570136, 20.544779], [0.861233, 2.954056, 21.087288], [2.307792, 5.302599, 21.734431], [0.842557, 1.142011, 0.449992], [2.292198, 3.444676, 0.981694], [0.911497, 5.783815, 1.442149], [2.405073, 8.291084, 2.211289], [0.787973, 2.143696, 3.191758], [2.377731, 4.324353, 3.637951], [0.47536, 6.358076, 5.59518], [1.950233, 0.210524, 4.804609], [0.629699, 2.60525, 16.034636], [2.064266, 4.893246, 15.4125], [0.645302, -1.186327, 14.76296], [2.046527, 1.138031, 14.128815], [0.624618, 3.4987, 13.396175], [2.026625, 5.856513, 12.782661], [0.605919, -0.260748, 12.109224], [2.014823, 2.073915, 11.457114], [0.589805, 4.449813, 10.783355], [1.99406, 6.79794, 10.115126], [0.573127, 0.688697, 9.440521], [1.989428, 3.032611, 8.83555], [0.547937, 5.382448, 8.13871], [1.984063, 7.740775, 7.49298], [0.550227, 1.610713, 6.79199], [1.895241, 3.897795, 6.222692], [3.51096, 6.243975, 17.336749], [4.925111, 0.188389, 16.866861], [3.643315, 1.933366, 18.616215], [5.060882, 4.359808, 19.021853], [3.721821, -1.703224, 19.913116], [5.114368, 0.579947, 20.549047], [3.681399, 2.971499, 21.210259], [5.098345, 5.285485, 21.803724], [3.751529, 1.166719, 0.387915], [5.097301, 3.504465, 1.006748], [3.647711, 5.914008, 1.82235], [5.267227, 8.158486, 2.326104], [3.695189, 2.067798, 3.112454], [5.225433, 4.475326, 3.599498], [3.36421, 6.327171, 5.273991], [4.819263, 0.304844, 4.878841], [3.452828, 2.600023, 16.048132], [4.885981, 4.891502, 15.410963], [3.471744, -1.187564, 14.762507], [4.867742, 1.138237, 14.129465], [3.44781, 3.499137, 13.396451], [4.852527, 5.855929, 12.780315], [3.429432, -0.26135, 12.112018], [4.838762, 2.084297, 11.450149], [3.414933, 4.457713, 10.771027], [4.817273, 6.793834, 10.105453], [3.405151, 0.686817, 9.440902], [4.797964, 3.04893, 8.814696], [3.36923, 5.401998, 8.077481], [4.783077, 7.717903, 7.44664], [3.36481, 1.614119, 6.788869], [4.701822, 3.945765, 6.14354], [6.330298, 6.241579, 17.345232], [7.748748, 0.179103, 16.861943], [6.46783, 1.929698, 18.603986], [7.880179, 4.353193, 18.992146], [6.532136, -1.717904, 19.932442], [7.919771, 0.576623, 20.55965], [6.497474, 2.971742, 21.160449], [7.931721, 5.289458, 21.792702], [6.545141, 1.141282, 0.444528], [7.918001, 3.484418, 1.041387], [6.497236, 5.854071, 1.601211], [8.134959, 7.957834, 2.430557], [6.497056, 2.119965, 3.122781], [8.080635, 4.792487, 3.586496], [6.174528, 6.373437, 5.358136], [7.58356, 0.336172, 4.88464], [6.279214, 2.601229, 16.037212], [7.709662, 4.894797, 15.41342], [6.291877, -1.190213, 14.765852], [7.692497, 1.138078, 14.125963], [6.272376, 3.49887, 13.390216], [7.671702, 5.856829, 12.783791], [6.250774, -0.261009, 12.113408], [7.661657, 2.082411, 11.446782], [6.240406, 4.457368, 10.761675], [7.636807, 6.80172, 10.116316], [6.213377, 0.687236, 9.455708], [7.630612, 3.046354, 8.798523], [6.196826, 5.390577, 8.069999], [7.591607, 7.753817, 7.48658], [6.175256, 1.6514, 6.82615], [7.5335, 3.91115, 6.07774], [1.592328, 6.556028, 3.550943]]}}, {"cell": "Σ9(221) tilt boundary with one Co", "site": "in place of one Al, with the grains slid, 10 neighbours at 2.43–2.75 Å and the next at 3.90", "energy_from_the_grain_eV": -0.379, "dft_version": "0.2.0", "k_mesh": [6, 6, 2], "energy_eV": -56465.90139011381, "stress_GPa": [[1.4124, -0.0, -0.0], [-0.0, 1.0453, -0.354], [-0.0, -0.354, 0.9245]], "total_site_moment_bohr_magnetons": 0.0, "start_made_by": "relaxation in the learned potential PET-OMat", "start_angstrom": {"symbols": ["Al", "Al", "Al", "Al", "Al", "Al", "Al", "Al", "Al", "Al", "Al", "Al", "Al", "Al", "Al", "Al", "Al", "Al", "Al", "Al", "Al", "Al", "Al", "Al", "Al", "Al", "Al", "Al", "Al", "Al", "Al", "Co", "Al", "Al", "Al", "Al", "Al", "Al", "Al", "Al", "Al", "Al", "Al", "Al", "Al", "Al", "Al", "Al", "Al", "Al", "Al", "Al", "Al", "Al", "Al", "Al", "Al", "Al", "Al", "Al", "Al", "Al", "Al", "Al", "Al", "Al", "Al", "Al", "Al", "Al", "Al", "Al", "Al", "Al", "Al", "Al", "Al", "Al", "Al", "Al", "Al", "Al", "Al", "Al", "Al", "Al", "Al", "Al", "Al", "Al", "Al", "Al", "Al", "Al", "Al", "Al"], "cell": [[8.470856, 0.0, 0.0], [0.0, 8.470856, 0.0], [0.0, -1.976533, 22.169873]], "positions": [[0.697797, 6.741851, 17.469272], [2.109734, 0.543591, 16.747307], [0.699235, 1.866043, 18.735288], [2.109734, 4.292419, 18.291088], [0.702769, -2.479371, 20.041016], [2.109734, -0.023931, 20.395514], [0.703352, 2.301081, 21.374931], [2.109734, 4.581878, 22.005486], [0.70579, 0.490761, 0.436745], [2.109734, 2.816862, 1.097427], [0.722825, 5.12443, 1.976604], [2.109734, 7.478184, 2.460445], [0.702502, 1.462381, 3.068551], [2.109734, 3.672038, 4.072151], [0.765493, 6.085407, 4.847141], [2.109734, 0.072601, 4.963972], [0.698578, 2.956196, 16.126302], [2.109734, 5.305218, 15.516184], [0.702071, -0.840114, 14.750913], [2.109734, 1.544622, 14.123289], [0.700318, 3.915943, 13.476313], [2.109734, 6.217974, 12.761962], [0.704242, 0.155796, 12.112046], [2.109734, 2.536918, 11.464137], [0.709587, 4.836206, 10.679324], [2.109734, 7.211908, 10.128095], [0.699461, 1.193701, 9.452277], [2.109734, 3.447411, 8.582628], [0.762544, 5.85547, 7.980727], [2.109734, 8.299334, 7.579111], [0.755519, 2.122653, 6.38897], [2.109734, 4.449845, 6.347427], [3.521671, 6.741851, 17.469272], [4.931705, 0.540654, 16.747778], [3.520234, 1.866043, 18.735288], [4.932368, 4.294449, 18.290963], [3.516699, -2.479371, 20.041016], [4.931792, -0.031496, 20.365748], [3.516117, 2.301081, 21.374931], [4.924054, 4.584934, 21.981983], [3.513678, 0.490761, 0.436745], [4.931172, 2.802576, 1.04793], [3.496644, 5.12443, 1.976604], [4.915347, 7.488441, 2.418908], [3.516966, 1.462381, 3.068551], [4.960714, 3.687138, 3.746878], [3.453975, 6.085407, 4.847141], [4.925966, 0.030559, 4.974937], [3.520891, 2.956196, 16.126302], [4.931987, 5.303288, 15.513512], [3.517398, -0.840114, 14.750913], [4.931726, 1.538725, 14.13395], [3.51915, 3.915943, 13.476313], [4.924772, 6.22448, 12.786705], [3.515226, 0.155796, 12.112046], [4.932012, 2.525698, 11.488862], [3.509882, 4.836206, 10.679324], [4.918272, 7.2035, 10.172201], [3.520007, 1.193701, 9.452277], [4.955152, 3.410956, 8.778987], [3.456925, 5.85547, 7.980727], [4.911165, 8.183483, 7.584476], [3.463949, 2.122653, 6.38897], [4.88315, 4.373777, 6.279219], [6.345162, 6.739643, 17.468369], [7.75862, 0.540654, 16.747778], [6.345162, 1.866184, 18.724778], [7.757957, 4.294449, 18.290963], [6.345162, -2.480431, 20.043081], [7.758533, -0.031496, 20.365748], [6.345162, 2.302019, 21.349157], [7.76627, 4.584934, 21.981983], [6.345162, 0.483586, 0.434197], [7.759152, 2.802576, 1.04793], [6.345162, 5.163127, 1.857798], [7.774978, 7.488441, 2.418908], [6.345162, 1.414427, 3.049194], [7.729611, 3.687138, 3.746878], [6.345162, 6.091675, 4.638558], [7.764358, 0.030559, 4.974937], [6.345162, 2.955642, 16.128015], [7.758338, 5.303288, 15.513512], [6.345162, -0.841597, 14.750559], [7.758599, 1.538725, 14.13395], [6.345162, 3.912652, 13.487721], [7.765553, 6.22448, 12.786705], [6.345162, 0.153829, 12.116368], [7.758313, 2.525698, 11.488862], [6.345162, 4.85626, 10.763568], [7.772053, 7.2035, 10.172201], [6.345162, 1.125924, 9.460564], [7.735173, 3.410956, 8.778987], [6.345162, 5.841137, 8.108348], [7.77916, 8.183483, 7.584476], [6.345162, 1.971982, 6.529647], [7.807174, 4.373777, 6.279219]]}, "relaxed_by_dft_angstrom": {"symbols": ["Al", "Al", "Al", "Al", "Al", "Al", "Al", "Al", "Al", "Al", "Al", "Al", "Al", "Al", "Al", "Al", "Al", "Al", "Al", "Al", "Al", "Al", "Al", "Al", "Al", "Al", "Al", "Al", "Al", "Al", "Al", "Co", "Al", "Al", "Al", "Al", "Al", "Al", "Al", "Al", "Al", "Al", "Al", "Al", "Al", "Al", "Al", "Al", "Al", "Al", "Al", "Al", "Al", "Al", "Al", "Al", "Al", "Al", "Al", "Al", "Al", "Al", "Al", "Al", "Al", "Al", "Al", "Al", "Al", "Al", "Al", "Al", "Al", "Al", "Al", "Al", "Al", "Al", "Al", "Al", "Al", "Al", "Al", "Al", "Al", "Al", "Al", "Al", "Al", "Al", "Al", "Al", "Al", "Al", "Al", "Al"], "cell": [[8.470856, 0.0, 0.0], [0.0, 8.470856, 0.0], [0.0, -1.976533, 22.169873]], "positions": [[0.699638, 6.738806, 17.451382], [2.109734, 0.558378, 16.795225], [0.69939, 1.885065, 18.751778], [2.109734, 4.308433, 18.229149], [0.703995, -2.495979, 20.028979], [2.109734, -0.055312, 20.423982], [0.704588, 2.303949, 21.381966], [2.109734, 4.586488, 22.005831], [0.703075, 0.481979, 0.440611], [2.109734, 2.809275, 1.081971], [0.719268, 5.133478, 1.956297], [2.109734, 7.48138, 2.473423], [0.699939, 1.439398, 3.086155], [2.109734, 3.647943, 4.060741], [0.764534, 6.105664, 4.752701], [2.109734, 0.109625, 4.977132], [0.698328, 2.947343, 16.131468], [2.109734, 5.290002, 15.501787], [0.701524, -0.825749, 14.761722], [2.109734, 1.541095, 14.133355], [0.700263, 3.906684, 13.462047], [2.109734, 6.232334, 12.773099], [0.703186, 0.151031, 12.10915], [2.109734, 2.518365, 11.451591], [0.707555, 4.849246, 10.712509], [2.109734, 7.22097, 10.125947], [0.700521, 1.17368, 9.434406], [2.109734, 3.455768, 8.610165], [0.762585, 5.841501, 8.013862], [2.109734, 8.269111, 7.565737], [0.751496, 2.155168, 6.42514], [2.109734, 4.470552, 6.342695], [3.51983, 6.738806, 17.451382], [4.932441, 0.554529, 16.797262], [3.520079, 1.885065, 18.751778], [4.929983, 4.307768, 18.231498], [3.515474, -2.495979, 20.028979], [4.930313, -0.065393, 20.396306], [3.514881, 2.303949, 21.381966], [4.9257, 4.589463, 21.98288], [3.516394, 0.481979, 0.440611], [4.934942, 2.800459, 1.031965], [3.5002, 5.133478, 1.956297], [4.920068, 7.482211, 2.444926], [3.51953, 1.439398, 3.086155], [4.961021, 3.662131, 3.736303], [3.454934, 6.105664, 4.752701], [4.931381, 0.069985, 4.993071], [3.521141, 2.947343, 16.131468], [4.931788, 5.28829, 15.503788], [3.517944, -0.825749, 14.761722], [4.929111, 1.535619, 14.141845], [3.519206, 3.906684, 13.462047], [4.927475, 6.238604, 12.793633], [3.516282, 0.151031, 12.10915], [4.932577, 2.505343, 11.475437], [3.511914, 4.849246, 10.712509], [4.921694, 7.206192, 10.154704], [3.518947, 1.17368, 9.434406], [4.949761, 3.417444, 8.794227], [3.456884, 5.841501, 8.013862], [4.917671, 8.159336, 7.573882], [3.467972, 2.155168, 6.42514], [4.855731, 4.409676, 6.268291], [6.345162, 6.735824, 17.448874], [7.757883, 0.554529, 16.797262], [6.345162, 1.888201, 18.744188], [7.760341, 4.307768, 18.231498], [6.345162, -2.505702, 20.028824], [7.760011, -0.065393, 20.396306], [6.345162, 2.310245, 21.357181], [7.764624, 4.589463, 21.98288], [6.345162, 0.475598, 0.432183], [7.755382, 2.800459, 1.031965], [6.345162, 5.162359, 1.85494], [7.770256, 7.482211, 2.444926], [6.345162, 1.39272, 3.051996], [7.729304, 3.662131, 3.736303], [6.345162, 6.100603, 4.590866], [7.758943, 0.069985, 4.993071], [6.345162, 2.946066, 16.136615], [7.758536, 5.28829, 15.503788], [6.345162, -0.829427, 14.76274], [7.761214, 1.535619, 14.141845], [6.345162, 3.908885, 13.46941], [7.76285, 6.238604, 12.793633], [6.345162, 0.143768, 12.113374], [7.757747, 2.505343, 11.475437], [6.345162, 4.859757, 10.771138], [7.76863, 7.206192, 10.154704], [6.345162, 1.110518, 9.454372], [7.740563, 3.417444, 8.794227], [6.345162, 5.824306, 8.108002], [7.772654, 8.159336, 7.573882], [6.345162, 2.028147, 6.588142], [7.834594, 4.409676, 6.268291]]}}, {"cell": "clean Σ5(100) twist boundary", "dft_version": "0.2.0", "k_mesh": [6, 6, 3], "energy_eV": -54036.166328164334, "stress_GPa": [[-0.0822, -0.0, -0.0], [-0.0, -0.0822, -0.0], [-0.0, -0.0, 0.0607]], "total_site_moment_bohr_magnetons": 0.0, "start_made_by": "relaxation in the learned potential PET-OMat", "start_angstrom": {"symbols": ["Al", "Al", "Al", "Al", "Al", "Al", "Al", "Al", "Al", "Al", "Al", "Al", "Al", "Al", "Al", "Al", "Al", "Al", "Al", "Al", "Al", "Al", "Al", "Al", "Al", "Al", "Al", "Al", "Al", "Al", "Al", "Al", "Al", "Al", "Al", "Al", "Al", "Al", "Al", "Al", "Al", "Al", "Al", "Al", "Al", "Al", "Al", "Al", "Al", "Al", "Al", "Al", "Al", "Al", "Al", "Al", "Al", "Al", "Al", "Al", "Al", "Al", "Al", "Al", "Al", "Al", "Al", "Al", "Al", "Al", "Al", "Al", "Al", "Al", "Al", "Al", "Al", "Al", "Al", "Al", "Al", "Al", "Al", "Al", "Al", "Al", "Al", "Al", "Al", "Al", "Al", "Al", "Al", "Al", "Al", "Al", "Al", "Al", "Al", "Al"], "cell": [[8.470856, -2.823619, 0.0], [2.823619, 8.470856, 0.0], [0.0, 0.0, 20.58118]], "positions": [[8.517348, 2.844556, 16.66995], [2.781932, 2.82742, 16.66995], [2.834589, 5.615518, 16.66995], [8.473259, -2.81125, 16.311256], [8.464691, 0.056458, 16.66995], [9.920621, 4.264508, 18.564726], [4.254542, 4.212245, 18.564726], [7.044739, 1.459731, 18.564726], [1.37866, 1.407468, 18.564726], [9.885069, 1.424179, 18.669781], [8.473259, -2.81125, 0.010575], [8.441166, 0.01329, 0.010575], [8.47418, 2.868081, 0.010575], [2.8251, 2.803895, 0.010575], [2.858114, 5.658686, 0.010575], [1.37866, 1.407468, 2.037605], [9.885069, 1.424179, 1.93255], [9.920621, 4.264508, 2.037605], [4.254542, 4.212245, 2.037605], [7.044739, 1.459731, 2.037605], [2.781932, 2.82742, 3.932381], [2.834589, 5.615518, 3.932381], [5.64964, 2.835988, 4.291075], [8.464691, 0.056458, 3.932381], [8.517348, 2.844556, 3.932381], [3.141691, 6.536823, 14.222971], [8.15759, -0.864847, 14.222971], [7.596043, 3.151658, 14.222971], [9.885069, 1.424179, 14.581665], [3.703238, 2.520319, 14.222971], [7.943236, 1.160232, 12.328196], [1.678159, 2.305965, 12.328196], [9.621122, 3.366012, 12.328196], [3.356045, 4.511744, 12.328196], [5.64964, 2.835988, 12.22314], [9.885069, 1.424179, 10.301166], [3.654588, 2.527399, 10.301166], [3.13461, 6.488174, 10.301166], [8.16467, -0.816198, 10.301166], [7.644692, 3.144577, 10.301166], [3.356045, 4.511744, 8.274135], [8.473259, -2.81125, 8.379191], [7.943236, 1.160232, 8.274135], [1.678159, 2.305965, 8.274135], [9.621122, 3.366012, 8.274135], [8.15759, -0.864847, 6.37936], [7.596043, 3.151658, 6.37936], [9.885069, 1.424179, 6.020666], [3.703238, 2.520319, 6.37936], [3.141691, 6.536823, 6.37936], [2.870111, 0.020937, 16.66995], [8.42917, 5.651039, 16.66995], [5.658208, -0.03172, 16.66995], [5.64964, 2.835988, 16.311256], [5.641073, 5.703696, 16.66995], [4.273384, 1.44089, 18.564726], [7.078161, -1.434993, 18.564726], [4.22112, 7.106969, 18.564726], [7.025897, 4.231086, 18.564726], [4.237831, -1.39944, 18.669781], [5.64964, 2.835988, 0.010575], [5.617548, 5.660528, 0.010575], [2.826943, 0.044462, 0.010575], [8.472338, 5.627514, 0.010575], [5.681733, 0.011448, 0.010575], [7.025897, 4.231086, 2.037605], [4.237831, -1.39944, 1.93255], [4.273384, 1.44089, 2.037605], [7.078161, -1.434993, 2.037605], [4.22112, 7.106969, 2.037605], [8.42917, 5.651039, 3.932381], [5.658208, -0.03172, 3.932381], [0.002403, 0.012369, 4.291075], [5.641073, 5.703696, 3.932381], [2.870111, 0.020937, 3.932381], [5.96531, 0.889586, 14.222971], [5.333971, 4.782391, 14.222971], [1.948805, 0.328039, 14.222971], [4.237831, -1.39944, 14.581665], [9.350475, 5.343937, 14.222971], [5.119617, 6.80747, 12.328196], [7.325396, 5.129583, 12.328196], [3.973885, 0.542393, 12.328196], [6.179664, -1.135494, 12.328196], [0.002403, 0.012369, 12.22314], [4.237831, -1.39944, 10.301166], [9.301826, 5.351018, 10.301166], [5.958229, 0.840936, 10.301166], [5.341052, 4.83104, 10.301166], [1.997455, 0.320958, 10.301166], [6.179664, -1.135494, 8.274135], [5.64964, 2.835988, 8.379191], [5.119617, 6.80747, 8.274135], [7.325396, 5.129583, 8.274135], [3.973885, 0.542393, 8.274135], [5.333971, 4.782391, 6.37936], [1.948805, 0.328039, 6.37936], [4.237831, -1.39944, 6.020666], [9.350475, 5.343937, 6.37936], [5.96531, 0.889586, 6.37936]]}, "relaxed_by_dft_angstrom": {"symbols": ["Al", "Al", "Al", "Al", "Al", "Al", "Al", "Al", "Al", "Al", "Al", "Al", "Al", "Al", "Al", "Al", "Al", "Al", "Al", "Al", "Al", "Al", "Al", "Al", "Al", "Al", "Al", "Al", "Al", "Al", "Al", "Al", "Al", "Al", "Al", "Al", "Al", "Al", "Al", "Al", "Al", "Al", "Al", "Al", "Al", "Al", "Al", "Al", "Al", "Al", "Al", "Al", "Al", "Al", "Al", "Al", "Al", "Al", "Al", "Al", "Al", "Al", "Al", "Al", "Al", "Al", "Al", "Al", "Al", "Al", "Al", "Al", "Al", "Al", "Al", "Al", "Al", "Al", "Al", "Al", "Al", "Al", "Al", "Al", "Al", "Al", "Al", "Al", "Al", "Al", "Al", "Al", "Al", "Al", "Al", "Al", "Al", "Al", "Al", "Al"], "cell": [[8.470856, -2.823619, 0.0], [2.823619, 8.470856, 0.0], [0.0, 0.0, 20.58118]], "positions": [[8.516892, 2.835387, 16.662314], [2.782389, 2.836589, 16.662314], [2.825421, 5.615974, 16.662314], [8.473259, -2.811249, 16.359196], [8.47386, 0.056002, 16.662314], [9.909725, 4.260943, 18.573908], [4.250977, 4.223141, 18.573908], [7.048304, 1.448835, 18.573908], [1.389556, 1.411033, 18.573908], [9.885068, 1.424179, 18.658242], [8.473259, -2.811249, 0.010576], [8.453695, 0.012795, 0.010576], [8.473685, 2.855552, 0.010576], [2.825596, 2.816424, 0.010576], [2.845586, 5.659181, 0.010576], [1.389556, 1.411033, 2.028423], [9.885068, 1.424179, 1.944089], [9.909725, 4.260943, 2.028423], [4.250977, 4.223141, 2.028423], [7.048304, 1.448835, 2.028423], [2.782389, 2.836589, 3.940017], [2.825421, 5.615974, 3.940017], [5.64964, 2.835988, 4.243135], [8.47386, 0.056002, 3.940017], [8.516892, 2.835387, 3.940017], [3.134082, 6.541959, 14.230607], [8.165199, -0.869983, 14.230607], [7.590907, 3.144048, 14.230607], [9.885068, 1.424179, 14.533725], [3.708374, 2.527928, 14.230607], [7.933846, 1.153654, 12.319013], [1.684737, 2.296575, 12.319013], [9.614544, 3.375401, 12.319013], [3.365435, 4.518322, 12.319013], [5.64964, 2.835988, 12.234679], [9.885068, 1.424179, 10.301166], [3.66171, 2.53772, 10.301166], [3.12429, 6.495295, 10.301166], [8.174991, -0.823319, 10.301166], [7.637571, 3.134256, 10.301166], [3.365435, 4.518322, 8.283318], [8.473259, -2.811249, 8.367652], [7.933846, 1.153654, 8.283318], [1.684737, 2.296575, 8.283318], [9.614544, 3.375401, 8.283318], [8.165199, -0.869983, 6.371724], [7.590907, 3.144048, 6.371724], [9.885068, 1.424179, 6.068606], [3.708374, 2.527928, 6.371724], [3.134082, 6.541959, 6.371724], [2.869654, 0.011768, 16.662314], [8.429627, 5.660208, 16.662314], [5.649039, -0.031263, 16.662314], [5.64964, 2.835988, 16.359196], [5.650242, 5.703239, 16.662314], [4.262487, 1.437325, 18.573908], [7.074596, -1.424096, 18.573908], [4.224685, 7.096072, 18.573908], [7.036793, 4.234651, 18.573908], [4.237831, -1.39944, 18.658242], [5.64964, 2.835988, 0.010576], [5.630077, 5.660033, 0.010576], [2.826447, 0.031933, 0.010576], [8.472833, 5.640043, 0.010576], [5.669204, 0.011943, 0.010576], [7.036793, 4.234651, 2.028423], [4.237831, -1.39944, 1.944089], [4.262487, 1.437325, 2.028423], [7.074596, -1.424096, 2.028423], [4.224685, 7.096072, 2.028423], [8.429627, 5.660208, 3.940017], [5.649039, -0.031263, 3.940017], [0.002403, 0.01237, 4.243135], [5.650242, 5.703239, 3.940017], [2.869654, 0.011768, 3.940017], [5.957701, 0.894722, 14.230607], [5.34158, 4.777254, 14.230607], [1.943669, 0.32043, 14.230607], [4.237831, -1.39944, 14.533725], [9.355611, 5.351546, 14.230607], [5.110227, 6.800892, 12.319013], [7.331974, 5.120194, 12.319013], [3.967307, 0.551783, 12.319013], [6.189053, -1.128916, 12.319013], [0.002403, 0.01237, 12.234679], [4.237831, -1.39944, 10.301166], [9.308947, 5.361338, 10.301166], [5.947909, 0.848057, 10.301166], [5.351372, 4.823919, 10.301166], [1.990334, 0.310638, 10.301166], [6.189053, -1.128916, 8.283318], [5.64964, 2.835988, 8.367652], [5.110227, 6.800892, 8.283318], [7.331974, 5.120194, 8.283318], [3.967307, 0.551783, 8.283318], [5.34158, 4.777254, 6.371724], [1.943669, 0.32043, 6.371724], [4.237831, -1.39944, 6.068606], [9.355611, 5.351546, 6.371724], [5.957701, 0.894722, 6.371724]]}}, {"cell": "Σ5(100) twist boundary with one Co", "site": "in place of one Al, 0.6 Å from site 1, with like sites only 2.62 Å apart, 9 neighbours at 2.42–2.55 Å and the next at 3.49", "energy_from_the_grain_eV": -0.63, "dft_version": "0.2.0", "k_mesh": [6, 6, 3], "energy_eV": -58628.40598054759, "stress_GPa": [[0.624, 0.0036, -0.6453], [0.0036, 0.5841, 0.2241], [-0.6453, 0.2241, 0.5455]], "total_site_moment_bohr_magnetons": 0.0, "start_made_by": "relaxation in the learned potential PET-OMat", "start_angstrom": {"symbols": ["Al", "Al", "Al", "Al", "Al", "Al", "Al", "Al", "Al", "Al", "Al", "Al", "Al", "Al", "Al", "Al", "Al", "Al", "Al", "Al", "Al", "Al", "Al", "Al", "Al", "Al", "Al", "Al", "Al", "Al", "Al", "Al", "Al", "Al", "Al", "Al", "Al", "Al", "Al", "Al", "Al", "Al", "Al", "Al", "Al", "Al", "Co", "Al", "Al", "Al", "Al", "Al", "Al", "Al", "Al", "Al", "Al", "Al", "Al", "Al", "Al", "Al", "Al", "Al", "Al", "Al", "Al", "Al", "Al", "Al", "Al", "Al", "Al", "Al", "Al", "Al", "Al", "Al", "Al", "Al", "Al", "Al", "Al", "Al", "Al", "Al", "Al", "Al", "Al", "Al", "Al", "Al", "Al", "Al", "Al", "Al", "Al", "Al", "Al", "Al"], "cell": [[8.470856, -2.823619, 0.0], [2.823619, 8.470856, 0.0], [0.0, 0.0, 20.58118]], "positions": [[8.390336, 2.88964, 16.696213], [2.668491, 2.888027, 16.646592], [2.653023, 5.687415, 16.697647], [8.424516, -2.756081, 16.395258], [8.301024, 0.120877, 16.602009], [9.738939, 4.339538, 18.605651], [4.085856, 4.299706, 18.579411], [6.884986, 1.51629, 18.595985], [1.225256, 1.492832, 18.570046], [9.704194, 1.47232, 18.658458], [8.275184, -2.736527, 0.035457], [8.261592, 0.085533, 0.024519], [8.269089, 2.933718, 0.035816], [2.614516, 2.913211, 0.042037], [2.624017, 5.733893, 0.019374], [1.186807, 1.514705, 2.051452], [9.62148, 1.524556, 2.027272], [9.630374, 4.329396, 2.071153], [3.983049, 4.349326, 2.043088], [6.860755, 1.558032, 2.059979], [2.502216, 2.920815, 4.040762], [2.470698, 5.732324, 3.973107], [5.304899, 2.921288, 3.962271], [8.220842, 0.164696, 4.007765], [8.097934, 3.024643, 4.456694], [3.314084, 6.468772, 14.280038], [8.345543, -0.94184, 14.194465], [7.706464, 3.080832, 14.200212], [9.969179, 1.420478, 14.501712], [3.808148, 2.469416, 14.262132], [8.102688, 1.066358, 12.317022], [1.862196, 2.215367, 12.2644], [9.799669, 3.325692, 12.352491], [3.537454, 4.454729, 12.31492], [5.784423, 2.74015, 12.246246], [10.101528, 1.365824, 10.311789], [3.859399, 2.464389, 10.251137], [3.352198, 6.408904, 10.275899], [8.375026, -0.934539, 10.260057], [7.84116, 3.050126, 10.376108], [3.684548, 4.436465, 8.179418], [8.616065, -2.940723, 8.282686], [8.138085, 1.055308, 8.329568], [1.907014, 2.272159, 8.246967], [9.874583, 3.286495, 8.336701], [8.362205, -0.998621, 6.363167], [7.932189, 3.034966, 6.915473], [9.827437, 1.542483, 6.178202], [3.90407, 2.464834, 6.280681], [3.483318, 6.392594, 6.282081], [2.74859, 0.065266, 16.6913], [8.317529, 5.709665, 16.643226], [5.480473, 0.040757, 16.702084], [5.594664, 2.889722, 16.389031], [5.481602, 5.76688, 16.613001], [4.093796, 1.518277, 18.60894], [6.914847, -1.349049, 18.578268], [4.059813, 7.160003, 18.591584], [6.874526, 4.317011, 18.574145], [4.065015, -1.351193, 18.661483], [5.461579, 2.930744, 0.026841], [5.435258, 5.726707, 0.034144], [2.617105, 0.098914, 0.010774], [8.277931, 5.728752, 0.027634], [5.46731, 0.09002, 0.038483], [6.837752, 4.327366, 2.09901], [3.995706, -1.348233, 1.977036], [4.01881, 1.508691, 1.991967], [6.866695, -1.320743, 2.049539], [3.977184, 7.170701, 2.037213], [8.225828, 5.804384, 3.957834], [5.405222, 0.090447, 3.95812], [-0.151376, 0.098771, 4.173127], [5.32277, 5.794335, 4.056274], [2.66823, 0.072324, 3.921386], [6.117384, 0.817408, 14.278322], [5.508336, 4.714713, 14.204666], [2.070124, 0.253048, 14.190136], [4.31961, -1.398523, 14.500444], [9.475806, 5.301972, 14.27256], [5.277694, 6.732531, 12.282159], [7.50412, 5.080158, 12.319633], [4.129942, 0.49862, 12.299601], [6.362011, -1.18387, 12.314428], [0.171277, -0.084332, 12.220707], [4.433335, -1.443794, 10.278599], [9.500555, 5.309609, 10.308944], [6.155792, 0.76622, 10.278494], [5.570573, 4.706092, 10.284821], [2.178115, 0.221674, 10.200744], [6.386137, -1.201914, 8.160157], [5.922067, 2.737959, 8.318335], [5.375249, 6.645268, 8.238638], [7.606731, 5.000084, 8.338874], [4.248662, 0.522747, 8.205674], [6.045362, 4.425226, 6.178742], [2.125979, 0.242218, 6.432393], [4.404978, -1.381251, 6.158641], [9.386082, 4.970076, 6.213935], [6.508691, 1.207252, 6.091173]]}, "relaxed_by_dft_angstrom": {"symbols": ["Al", "Al", "Al", "Al", "Al", "Al", "Al", "Al", "Al", "Al", "Al", "Al", "Al", "Al", "Al", "Al", "Al", "Al", "Al", "Al", "Al", "Al", "Al", "Al", "Al", "Al", "Al", "Al", "Al", "Al", "Al", "Al", "Al", "Al", "Al", "Al", "Al", "Al", "Al", "Al", "Al", "Al", "Al", "Al", "Al", "Al", "Co", "Al", "Al", "Al", "Al", "Al", "Al", "Al", "Al", "Al", "Al", "Al", "Al", "Al", "Al", "Al", "Al", "Al", "Al", "Al", "Al", "Al", "Al", "Al", "Al", "Al", "Al", "Al", "Al", "Al", "Al", "Al", "Al", "Al", "Al", "Al", "Al", "Al", "Al", "Al", "Al", "Al", "Al", "Al", "Al", "Al", "Al", "Al", "Al", "Al", "Al", "Al", "Al", "Al"], "cell": [[8.470856, -2.823619, 0.0], [2.823619, 8.470856, 0.0], [0.0, 0.0, 20.58118]], "positions": [[8.369011, 2.891734, 16.715597], [2.656598, 2.878905, 16.64543], [2.650483, 5.681771, 16.684896], [8.370493, -2.759337, 16.406732], [8.29319, 0.129375, 16.614648], [9.738511, 4.337511, 18.598174], [4.080949, 4.297681, 18.57053], [6.870094, 1.515389, 18.598892], [1.213787, 1.494666, 18.582104], [9.70674, 1.478479, 18.659457], [8.267878, -2.733584, 0.033266], [8.25526, 0.097246, 0.029022], [8.271277, 2.938137, 0.038709], [2.621974, 2.909447, 0.028842], [2.624074, 5.733846, 0.02789], [1.182009, 1.519116, 2.03527], [9.630563, 1.52387, 2.020763], [9.64621, 4.329734, 2.085682], [3.999311, 4.330578, 2.039545], [6.854097, 1.552813, 2.071692], [2.524841, 2.90865, 4.011781], [2.515779, 5.71656, 3.958058], [5.315965, 2.921916, 4.030184], [8.217995, 0.149524, 3.996618], [8.116343, 3.005068, 4.385783], [3.321846, 6.48622, 14.277704], [8.343887, -0.94232, 14.212221], [7.731664, 3.078499, 14.210332], [9.997017, 1.403094, 14.503899], [3.824002, 2.469506, 14.262954], [8.119906, 1.068233, 12.31804], [1.864531, 2.224274, 12.281297], [9.802058, 3.324265, 12.340886], [3.542129, 4.455981, 12.322247], [5.809751, 2.747004, 12.252808], [10.090676, 1.35906, 10.300625], [3.853137, 2.476465, 10.271243], [3.345662, 6.409398, 10.283109], [8.362308, -0.926691, 10.278216], [7.840952, 3.049936, 10.351539], [3.640924, 4.444251, 8.198832], [8.637483, -2.94086, 8.293972], [8.12988, 1.073347, 8.311295], [1.880683, 2.259248, 8.251099], [9.854785, 3.276095, 8.311522], [8.342908, -1.013686, 6.35918], [7.929273, 3.037037, 6.865327], [9.822392, 1.504929, 6.124672], [3.876078, 2.49183, 6.305372], [3.488475, 6.405096, 6.28745], [2.721244, 0.067782, 16.704157], [8.307878, 5.705048, 16.642765], [5.47289, 0.041858, 16.68953], [5.552064, 2.897061, 16.40202], [5.478326, 5.780002, 16.61819], [4.091406, 1.515486, 18.603054], [6.904568, -1.348517, 18.573221], [4.044649, 7.157131, 18.598634], [6.866942, 4.318212, 18.581533], [4.066003, -1.348314, 18.662729], [5.458323, 2.928453, 0.030333], [5.43388, 5.728396, 0.02644], [2.624919, 0.103492, 0.016347], [8.283499, 5.715586, 0.030934], [5.47585, 0.087256, 0.030141], [6.826899, 4.321273, 2.096811], [4.012845, -1.344353, 1.963735], [4.042507, 1.514663, 1.995602], [6.864029, -1.331582, 2.052088], [3.982609, 7.173454, 2.027348], [8.221048, 5.796079, 3.95837], [5.411129, 0.08969, 3.955693], [-0.163405, 0.087158, 4.18563], [5.345908, 5.804823, 4.036837], [2.66347, 0.09071, 3.881382], [6.138731, 0.824753, 14.276835], [5.510203, 4.709778, 14.217702], [2.093421, 0.25703, 14.183441], [4.344351, -1.419136, 14.501975], [9.469595, 5.300323, 14.266619], [5.288292, 6.727431, 12.284037], [7.501939, 5.063038, 12.319022], [4.144115, 0.496582, 12.301746], [6.365052, -1.1893, 12.316667], [0.174277, -0.071145, 12.224031], [4.447256, -1.454033, 10.275153], [9.501172, 5.287137, 10.305451], [6.154042, 0.775874, 10.29242], [5.563966, 4.72395, 10.291381], [2.187608, 0.230551, 10.246704], [6.394623, -1.204771, 8.197222], [5.915502, 2.756725, 8.32666], [5.375319, 6.660196, 8.233813], [7.602282, 4.998283, 8.319407], [4.24126, 0.524853, 8.214756], [6.02414, 4.464428, 6.198601], [2.148009, 0.253714, 6.406604], [4.432048, -1.376194, 6.13602], [9.404306, 4.964791, 6.22276], [6.473392, 1.195488, 6.116896]]}}, {"cell": "Σ5(100) twist boundary with one Co", "site": "interstitial, with like sites only 2.70 Å apart, 9 neighbours at 2.30–2.80 Å and the next at 3.35", "energy_from_the_grain_eV": -0.579, "dft_version": "0.2.0", "k_mesh": [6, 6, 3], "energy_eV": -59168.764730874755, "stress_GPa": [[-0.2484, -0.0171, 0.5459], [-0.0171, -0.2967, -0.1937], [0.5459, -0.1937, -0.4373]], "total_site_moment_bohr_magnetons": 0.0, "start_made_by": "relaxation in the learned potential PET-OMat", "start_angstrom": {"symbols": ["Al", "Al", "Al", "Al", "Al", "Al", "Al", "Al", "Al", "Al", "Al", "Al", "Al", "Al", "Al", "Al", "Al", "Al", "Al", "Al", "Al", "Al", "Al", "Al", "Al", "Al", "Al", "Al", "Al", "Al", "Al", "Al", "Al", "Al", "Al", "Al", "Al", "Al", "Al", "Al", "Al", "Al", "Al", "Al", "Al", "Al", "Al", "Al", "Al", "Al", "Al", "Al", "Al", "Al", "Al", "Al", "Al", "Al", "Al", "Al", "Al", "Al", "Al", "Al", "Al", "Al", "Al", "Al", "Al", "Al", "Al", "Al", "Al", "Al", "Al", "Al", "Al", "Al", "Al", "Al", "Al", "Al", "Al", "Al", "Al", "Al", "Al", "Al", "Al", "Al", "Al", "Al", "Al", "Al", "Al", "Al", "Al", "Al", "Al", "Al", "Co"], "cell": [[8.470856, -2.823619, 0.0], [2.823619, 8.470856, 0.0], [0.0, 0.0, 20.58118]], "positions": [[8.411848, 2.892857, 16.667804], [2.612474, 2.871379, 16.607702], [2.669238, 5.695987, 16.684211], [8.374311, -2.712032, 16.345555], [8.223205, 0.120169, 16.554848], [9.791602, 4.345216, 18.593057], [4.118145, 4.273577, 18.552397], [6.935019, 1.496756, 18.603062], [1.209932, 1.487782, 18.532326], [9.749378, 1.461857, 18.63957], [8.376125, -2.756842, 0.02657], [8.342981, 0.064176, 0.030694], [8.364845, 2.907971, 0.0116], [2.697534, 2.874839, 0.018479], [2.720053, 5.697903, 0.000598], [1.2923, 1.463939, 2.046425], [9.779514, 1.460274, 1.950849], [9.816269, 4.309965, 2.018784], [4.152645, 4.270786, 2.030985], [6.954567, 1.49746, 2.030252], [2.710954, 2.87277, 3.953251], [2.724553, 5.659998, 3.913766], [5.62384, 2.867701, 4.224909], [8.367656, 0.101855, 3.974878], [8.44756, 2.872947, 3.923213], [3.317409, 6.496166, 14.277244], [8.550901, -0.820015, 14.090063], [7.65987, 3.062563, 14.183657], [9.977987, 1.492503, 14.493244], [3.803953, 2.496837, 14.256391], [8.048028, 1.12236, 12.239451], [1.898057, 2.248878, 12.202037], [9.750645, 3.306097, 12.277019], [3.499806, 4.483526, 12.313827], [5.754129, 2.784159, 12.207376], [10.001677, 1.380597, 10.256903], [3.80096, 2.494808, 10.245014], [3.232646, 6.439559, 10.283305], [8.277685, -0.890268, 10.306271], [7.748651, 3.094814, 10.266258], [3.459084, 4.477575, 8.248811], [8.559898, -2.869395, 8.354895], [8.030415, 1.11051, 8.27228], [1.778343, 2.255308, 8.274794], [9.715107, 3.350639, 8.265145], [8.260859, -0.915067, 6.385028], [7.661349, 3.109887, 6.385209], [9.923446, 1.426743, 6.072], [3.775985, 2.485414, 6.336605], [3.235906, 6.499143, 6.334246], [2.710348, 0.056184, 16.696604], [8.297896, 5.706729, 16.704465], [5.423211, 0.102832, 16.783899], [5.581037, 2.897326, 16.392492], [5.496906, 5.755064, 16.618852], [4.084857, 1.527028, 18.620165], [6.934054, -1.350059, 18.62328], [4.104861, 7.147466, 18.591275], [6.904763, 4.284169, 18.574733], [4.104497, -1.361769, 18.69277], [5.543463, 2.892981, 0.018435], [5.50367, 5.698944, 0.008022], [2.702575, 0.090122, 0.017324], [8.353743, 5.686178, 0.036376], [5.544448, 0.067675, 0.041377], [6.938521, 4.285308, 2.040243], [4.123482, -1.369678, 1.952625], [4.161109, 1.492781, 2.021304], [6.97953, -1.37743, 2.041139], [4.130292, 7.136516, 2.022135], [8.359857, 5.691734, 3.955157], [5.541705, 0.011459, 3.913223], [-0.025152, 0.045263, 4.225847], [5.544862, 5.743909, 3.972379], [2.795832, 0.046849, 3.924238], [6.074303, 0.905551, 14.295852], [5.493266, 4.723895, 14.202789], [2.094744, 0.27307, 14.180912], [4.229201, -1.422628, 14.528258], [9.454279, 5.09772, 14.252999], [5.239084, 6.753316, 12.289337], [7.454501, 5.056836, 12.271474], [4.119629, 0.518545, 12.299686], [6.322204, -1.2062, 12.527047], [0.132589, -0.067622, 12.217721], [4.363894, -1.428914, 10.305507], [9.418137, 5.330951, 10.30966], [6.066632, 0.782775, 10.296954], [5.46332, 4.778212, 10.279024], [2.108284, 0.255685, 10.270014], [6.28623, -1.167775, 8.275912], [5.750242, 2.775068, 8.345414], [5.208954, 6.757194, 8.282622], [7.431936, 5.090673, 8.280783], [4.069681, 0.512909, 8.254071], [5.442297, 4.73257, 6.384659], [2.008876, 0.27982, 6.386877], [4.276152, -1.399515, 6.072785], [9.42235, 5.318206, 6.343562], [6.061023, 0.846678, 6.331917], [6.574697, -1.250402, 15.230742]]}, "relaxed_by_dft_angstrom": {"symbols": ["Al", "Al", "Al", "Al", "Al", "Al", "Al", "Al", "Al", "Al", "Al", "Al", "Al", "Al", "Al", "Al", "Al", "Al", "Al", "Al", "Al", "Al", "Al", "Al", "Al", "Al", "Al", "Al", "Al", "Al", "Al", "Al", "Al", "Al", "Al", "Al", "Al", "Al", "Al", "Al", "Al", "Al", "Al", "Al", "Al", "Al", "Al", "Al", "Al", "Al", "Al", "Al", "Al", "Al", "Al", "Al", "Al", "Al", "Al", "Al", "Al", "Al", "Al", "Al", "Al", "Al", "Al", "Al", "Al", "Al", "Al", "Al", "Al", "Al", "Al", "Al", "Al", "Al", "Al", "Al", "Al", "Al", "Al", "Al", "Al", "Al", "Al", "Al", "Al", "Al", "Al", "Al", "Al", "Al", "Al", "Al", "Al", "Al", "Al", "Al", "Co"], "cell": [[8.470856, -2.823619, 0.0], [2.823619, 8.470856, 0.0], [0.0, 0.0, 20.58118]], "positions": [[8.394649, 2.897199, 16.672549], [2.612938, 2.877467, 16.613994], [2.673146, 5.702109, 16.664781], [8.353071, -2.726718, 16.36353], [8.233162, 0.120977, 16.583096], [9.788604, 4.334042, 18.589391], [4.116561, 4.277934, 18.555649], [6.92234, 1.497199, 18.608103], [1.220521, 1.487187, 18.562825], [9.750085, 1.476872, 18.63433], [8.354577, -2.755059, 0.025664], [8.330503, 0.064533, 0.027589], [8.360169, 2.910438, 0.014608], [2.695232, 2.874843, 0.01519], [2.725251, 5.700395, 0.006214], [1.283942, 1.46125, 2.041246], [9.783855, 1.460983, 1.951981], [9.813959, 4.311276, 2.026691], [4.150517, 4.267657, 2.034032], [6.948166, 1.494662, 2.032844], [2.709326, 2.864295, 3.954824], [2.733075, 5.659915, 3.922464], [5.604729, 2.865569, 4.234238], [8.374964, 0.108366, 3.965717], [8.445046, 2.87574, 3.920119], [3.325953, 6.492506, 14.250088], [8.530525, -0.850247, 14.108362], [7.684659, 3.080063, 14.175132], [9.992868, 1.467718, 14.483965], [3.810686, 2.475871, 14.253128], [8.057851, 1.117253, 12.254363], [1.871428, 2.25461, 12.230916], [9.749414, 3.317011, 12.271169], [3.494564, 4.474854, 12.303518], [5.757634, 2.779466, 12.222018], [10.000648, 1.376454, 10.266356], [3.794761, 2.493041, 10.267229], [3.234462, 6.446973, 10.277407], [8.281692, -0.877602, 10.295124], [7.74685, 3.09342, 10.27991], [3.465729, 4.483034, 8.259773], [8.564327, -2.854379, 8.348844], [8.028231, 1.109824, 8.270484], [1.779946, 2.261828, 8.268596], [9.713393, 3.345871, 8.262834], [8.255045, -0.910092, 6.370765], [7.664554, 3.111338, 6.382932], [9.931259, 1.409722, 6.07259], [3.775322, 2.493796, 6.348912], [3.232625, 6.512399, 6.343403], [2.694008, 0.068521, 16.702904], [8.280812, 5.695532, 16.701987], [5.424817, 0.101795, 16.779372], [5.554301, 2.904842, 16.392488], [5.488796, 5.77266, 16.623584], [4.089334, 1.523446, 18.609078], [6.933876, -1.36256, 18.598211], [4.097183, 7.14605, 18.597428], [6.899239, 4.283268, 18.584854], [4.102635, -1.358521, 18.692161], [5.527254, 2.889914, 0.01697], [5.50725, 5.702065, 0.015149], [2.703563, 0.091818, 0.018765], [8.35595, 5.691842, 0.035705], [5.544587, 0.067527, 0.033737], [6.933422, 4.283829, 2.038452], [4.132098, -1.362979, 1.952586], [4.164635, 1.49151, 2.030955], [6.972065, -1.378347, 2.047455], [4.122603, 7.13633, 2.022384], [8.354715, 5.686316, 3.955649], [5.550135, 0.007017, 3.926405], [-0.044412, 0.044093, 4.229448], [5.553265, 5.748311, 3.960864], [2.791993, 0.045639, 3.916223], [6.102427, 0.887418, 14.284421], [5.48736, 4.724549, 14.209359], [2.116698, 0.257571, 14.166293], [4.27003, -1.44139, 14.523316], [9.473531, 5.119472, 14.241115], [5.245237, 6.743524, 12.27564], [7.451518, 5.063105, 12.280202], [4.115729, 0.508212, 12.289843], [6.328958, -1.20142, 12.476302], [0.140843, -0.061763, 12.203761], [4.371705, -1.43986, 10.297796], [9.419299, 5.325905, 10.296699], [6.067491, 0.785984, 10.294332], [5.464933, 4.780975, 10.285553], [2.111543, 0.263363, 10.274683], [6.289327, -1.170159, 8.264958], [5.747402, 2.787077, 8.351954], [5.21602, 6.762811, 8.277027], [7.435069, 5.089636, 8.272166], [4.073431, 0.51058, 8.258898], [5.438759, 4.743581, 6.378648], [2.017612, 0.288768, 6.380953], [4.287946, -1.410825, 6.065418], [9.422486, 5.314341, 6.339334], [6.059148, 0.861066, 6.340291], [6.584778, -1.249471, 15.266526]]}}], "run_times": ["r²SCAN equation of state in the DFT code (1 atoms): 5 s on 16 vCPUs (AMD EPYC).", "vibrations with the learned potential PET-OMat (108 atoms): 67 s on 16 vCPUs (Intel Xeon).", "search for sites, and vibrations, with the learned potential PET-OMat, 4 runs (88 to 108 atoms): 72 to 248 s each on 16 vCPUs (AMD EPYC, Intel Xeon).", "r²SCAN relaxation, 5 runs (88 to 108 atoms): 35 to 306 s each on 16 vCPUs (AMD EPYC).", "search for the boundary's structure with the learned potential PET-OMat, 3 runs (88 to 100 atoms): 37 to 52 s each on 16 vCPUs (Intel Xeon).", "r²SCAN relaxation, 9 runs (88 to 101 atoms): 406 to 1,099 s each on 60 vCPUs (AMD EPYC)."]}